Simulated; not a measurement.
{"material": "As in hcp Co at 650 K", "family": "solutes at the grain boundaries of liners, plugs and other chip metals", "design": {"metal": "hcp Co", "solute": "As", "kelvin": 650}, "subject": "A solute's segregation to high-angle grain boundaries of a metal", "method": "The DFT code: r²SCAN with PAW at 420 eV and Gaussian smearing of 0.2 eV, extrapolated to none, with spin where the host is Co, and a starting spin on solutes that may keep one. One solute lies in a crystal of 96 to 128 atoms, or at one of three high-angle boundaries in a periodic bicrystal of 80 to 112. The learned potential PET-OMat (or PET-MAD, for Ti, and for O and F in Co, Mo and W) picks up to four sites at each, and DFT relaxes them. The boundaries' widths, the harmonic vibrations and the thermal expansion come from such a potential. White and Coghlan's isotherm combines the sites. Each energy is corrected, from DFT's stress, for the strain that the cell would release if the grain could swell or the boundary widen. The boundary's stiffness is the potential's.", "check_against_measurements": {"summary": "No usable free energy of one solute was found measured in any of these metals, so the checks are on others. On fourteen pairs in Cu, Ni, Al, Pt and Nb, the change between two solutes was 0.28 eV off, against 0.46 for predicting no change, and on ten in Fe it was 0.55 against 0.35, mostly since P and S were 1.1 and 0.7 eV too strong, with nearly every large change in the right direction. The measured values were about 0.6 of ours, so the error grows with the strength. Four pairs in hcp metals were checked, which is too few for a verdict. Ca and Y in Mg (−0.37 and −0.25 eV) were near the −0.32 and −0.27 that we derived from single boundaries' profiles (Mouhib 2024, whose own value from the peak is about −0.16, and Robson 2016). Co and Cr in Zr were too strong by 1.2 and 0.5 eV, against tracer diffusion's −0.07 and 0 (Corvalán Moya 2007), and the cause is unchecked. In an as-grown Ru film, which needn't be at equilibrium, one impurity that segregates in our calculation wasn't enriched at the boundaries (Wang and co-workers). Nothing checks the deepest site or the added volume, and the clean boundaries' energies, which the reports print, failed a check against hot metals, by threefold in W and Mo.", "properties": {"free energy of segregation to the boundaries": {"bar": "unchecked", "least_change_taken_as_resolved": "0.7 eV"}}, "failed": {"a clean boundary's energy": "an error in a change of 0.60 in the logarithm, against a bar of 0.30 and 0.50 for predicting no change"}}, "limits": "Three ordered boundaries stand for a polycrystal's. The sites fill independently, so solutes neither attract nor repel one another, beyond their own images 5 to 10 Å away. Whether the solute would dissolve or precipitate isn't tested. A site is set aside if the boundary rebuilds around it and stays so without the solute. In the small cell one grain can slide about 1 Å towards a solute. Such sites are kept, and their number is rough. A solute with no preference comes out near −0.05 eV, since the sites that are counted can make several monolayers. The boundaries in Ti, hcp Co and Au include twins or other boundaries of low energy, since some that are more general rebuild in the potential. r²SCAN in the DFT code gives hcp Co a fault of −75 mJ/m², against a measured 27 (Korner 1983), and magnetises Pd, which is held nonmagnetic here. The causes are unchecked. A solute with spin starts from one state in each cell, and no lower one is sought. In test cells of non-magnetic metals, of which only Cu's had a grain boundary, other starts lowered none by more than 0.13 eV, except Co in Au (0.7 eV). At the twist boundaries of Ti and hcp Co, the k-mesh lacks some of the cell's symmetry along its long axis, which the DFT code may warn of. The effect wasn't measured.", "values": [{"property": "volume that one dissolved atom adds", "value": 3.609, "unit": "Å³"}, {"property": "free energy of segregation to the boundaries", "value": -0.132, "unit": "eV"}, {"property": "segregation energy at the deepest site that was calculated", "value": -0.223, "unit": "eV"}], "free_energy_of_segregation_eV_by_kelvin": {"400": -0.154, "500": -0.144, "600": -0.135, "700": -0.128, "800": -0.123, "900": -0.119}, "report": "Co is hcp here, with a = 2.471 Å, c = 4.017 Å and a bulk modulus of 233 GPa, and is ferromagnetic, with 1.88 µB an atom.\nIn the grain, As (in place of one Co, 12 neighbours at 2.50–2.51 Å and the next at 3.51) changes the volume by +3.61 Å³, or +34% of one Co atom's. The learned potential PET-OMat relaxed that cell, and r²SCAN relaxed it further.\nThe energy to move one As from the grain to each site, without vibrations, so that a negative one attracts it. The learned potential PET-OMat picked and first relaxed these sites, and r²SCAN in the DFT code relaxed them further wherever its forces asked for that. A site's number names a place in that clean boundary, and is the same for every solute in this metal. Its count can take in other sites that are nearly alike.\n  (11-22) twin, clean 0.46 J/m² at 0 K:\n    -0.22 eV, counted as 19.8 sites/nm² (in place of one Co, 0.0 Å from site 1, with like sites only 2.31 Å apart, 11 neighbours at 2.38–2.57 Å and the next at 3.43)\n    -0.09 eV, counted as 9.9 sites/nm² (in place of one Co, 0.0 Å from site 3, with like sites only 2.48 Å apart, 12 neighbours at 2.50–2.59 Å and the next at 3.48)\n    +0.05 eV, counted as 19.8 sites/nm² (in place of one Co, 0.0 Å from site 2, with like sites only 2.46 Å apart, 12 neighbours at 2.48–2.60 Å and the next at 3.44)\n  (10-13) twin, clean 0.31 J/m² at 0 K:\n    -0.19 eV, counted as 5.3 sites/nm² (in place of one Co, 0.0 Å from site 4, with like sites only 2.47 Å apart, 12 neighbours at 2.52–2.60 Å and the next at 3.53)\n    -0.18 eV, counted as 10.7 sites/nm² (in place of one Co, 0.0 Å from site 1, with like sites only 2.33 Å apart, 11 neighbours at 2.37–2.55 Å and the next at 3.41)\n    +0.01 eV, counted as 10.7 sites/nm² (in place of one Co, 0.0 Å from site 2, with like sites only 2.47 Å apart, 12 neighbours at 2.44–2.66 Å and the next at 3.45)\n  Σ7(0001) twist, clean 0.39 J/m² at 0 K:\n    -0.12 eV, counted as 16.2 sites/nm² (in place of one Co, with the grains slid, 10 neighbours at 2.32–2.53 Å and the next at 3.33)\n    +0.11 eV, counted as 37.8 sites/nm² (in place of one Co, 0.0 Å from site 6, with like sites only 2.42 Å apart, 12 neighbours at 2.49–2.52 Å and the next at 3.46)\n    +0.13 eV, counted as 5.4 sites/nm² (in place of one Co, 0.0 Å from site 3, 12 neighbours at 2.42–2.58 Å and the next at 3.48)\nTo the three boundaries together, at 650 K and a quarter of a monolayer, the free energy of segregation is -0.13 eV. It would be -0.19 without the vibrations and thermal expansion, which are the learned potential's, on the structures that it relaxed.\nThe isotherm gives every solute a lone atom's energy, even on neighbouring sites. If only every second one could fill where like sites are marked as close, and no site but those listed, the free energy would be -0.10 eV.", "cells": [{"cell": "clean grain", "dft_version": "0.2.0", "k_mesh": [7, 7, 5], "energy_eV": -492626.2541884353, "stress_GPa": [[-0.0817, 0.0, -0.0], [0.0, -0.0817, -0.0], [-0.0, -0.0, -0.3744]], "total_site_moment_bohr_magnetons": 180.86, "start_made_by": "the ideal lattice", "start_angstrom": {"symbols": ["Co", "Co", "Co", "Co", "Co", "Co", "Co", "Co", "Co", "Co", "Co", "Co", "Co", "Co", "Co", "Co", "Co", "Co", "Co", "Co", "Co", "Co", "Co", "Co", "Co", "Co", "Co", "Co", "Co", "Co", "Co", "Co", "Co", "Co", "Co", "Co", "Co", "Co", "Co", "Co", "Co", "Co", "Co", "Co", "Co", "Co", "Co", "Co", "Co", "Co", "Co", "Co", "Co", "Co", "Co", "Co", "Co", "Co", "Co", "Co", "Co", "Co", "Co", "Co", "Co", "Co", "Co", "Co", "Co", "Co", "Co", "Co", "Co", "Co", "Co", "Co", "Co", "Co", "Co", "Co", "Co", "Co", "Co", "Co", "Co", "Co", "Co", "Co", "Co", "Co", "Co", "Co", "Co", "Co", "Co", "Co"], "cell": [[9.8848, 0.0, 0.0], [-4.9424, 8.560488, 0.0], [0.0, 0.0, 12.0507]], "positions": [[0.0, 0.0, 0.0], [0.0, 1.426748, 2.00845], [0.0, 0.0, 4.0169], [0.0, 1.426748, 6.02535], [0.0, 0.0, 8.0338], [0.0, 1.426748, 10.04225], [-1.2356, 2.140122, 0.0], [-1.2356, 3.56687, 2.00845], [-1.2356, 2.140122, 4.0169], [-1.2356, 3.56687, 6.02535], [-1.2356, 2.140122, 8.0338], [-1.2356, 3.56687, 10.04225], [-2.4712, 4.280244, 0.0], [-2.4712, 5.706992, 2.00845], [-2.4712, 4.280244, 4.0169], [-2.4712, 5.706992, 6.02535], [-2.4712, 4.280244, 8.0338], [-2.4712, 5.706992, 10.04225], [-3.7068, 6.420366, 0.0], [-3.7068, 7.847114, 2.00845], [-3.7068, 6.420366, 4.0169], [-3.7068, 7.847114, 6.02535], [-3.7068, 6.420366, 8.0338], [-3.7068, 7.847114, 10.04225], [2.4712, 0.0, 0.0], [2.4712, 1.426748, 2.00845], [2.4712, 0.0, 4.0169], [2.4712, 1.426748, 6.02535], [2.4712, 0.0, 8.0338], [2.4712, 1.426748, 10.04225], [1.2356, 2.140122, 0.0], [1.2356, 3.56687, 2.00845], [1.2356, 2.140122, 4.0169], [1.2356, 3.56687, 6.02535], [1.2356, 2.140122, 8.0338], [1.2356, 3.56687, 10.04225], [0.0, 4.280244, 0.0], [0.0, 5.706992, 2.00845], [0.0, 4.280244, 4.0169], [0.0, 5.706992, 6.02535], [0.0, 4.280244, 8.0338], [0.0, 5.706992, 10.04225], [-1.2356, 6.420366, 0.0], [-1.2356, 7.847114, 2.00845], [-1.2356, 6.420366, 4.0169], [-1.2356, 7.847114, 6.02535], [-1.2356, 6.420366, 8.0338], [-1.2356, 7.847114, 10.04225], [4.9424, 0.0, 0.0], [4.9424, 1.426748, 2.00845], [4.9424, 0.0, 4.0169], [4.9424, 1.426748, 6.02535], [4.9424, 0.0, 8.0338], [4.9424, 1.426748, 10.04225], [3.7068, 2.140122, 0.0], [3.7068, 3.56687, 2.00845], [3.7068, 2.140122, 4.0169], [3.7068, 3.56687, 6.02535], [3.7068, 2.140122, 8.0338], [3.7068, 3.56687, 10.04225], [2.4712, 4.280244, 0.0], [2.4712, 5.706992, 2.00845], [2.4712, 4.280244, 4.0169], [2.4712, 5.706992, 6.02535], [2.4712, 4.280244, 8.0338], [2.4712, 5.706992, 10.04225], [1.2356, 6.420366, 0.0], [1.2356, 7.847114, 2.00845], [1.2356, 6.420366, 4.0169], [1.2356, 7.847114, 6.02535], [1.2356, 6.420366, 8.0338], [1.2356, 7.847114, 10.04225], [7.4136, 0.0, 0.0], [7.4136, 1.426748, 2.00845], [7.4136, 0.0, 4.0169], [7.4136, 1.426748, 6.02535], [7.4136, 0.0, 8.0338], [7.4136, 1.426748, 10.04225], [6.178, 2.140122, 0.0], [6.178, 3.56687, 2.00845], [6.178, 2.140122, 4.0169], [6.178, 3.56687, 6.02535], [6.178, 2.140122, 8.0338], [6.178, 3.56687, 10.04225], [4.9424, 4.280244, 0.0], [4.9424, 5.706992, 2.00845], [4.9424, 4.280244, 4.0169], [4.9424, 5.706992, 6.02535], [4.9424, 4.280244, 8.0338], [4.9424, 5.706992, 10.04225], [3.7068, 6.420366, 0.0], [3.7068, 7.847114, 2.00845], [3.7068, 6.420366, 4.0169], [3.7068, 7.847114, 6.02535], [3.7068, 6.420366, 8.0338], [3.7068, 7.847114, 10.04225]]}, "relaxed_by_dft_angstrom": {"symbols": ["Co", "Co", "Co", "Co", "Co", "Co", "Co", "Co", "Co", "Co", "Co", "Co", "Co", "Co", "Co", "Co", "Co", "Co", "Co", "Co", "Co", "Co", "Co", "Co", "Co", "Co", "Co", "Co", "Co", "Co", "Co", "Co", "Co", "Co", "Co", "Co", "Co", "Co", "Co", "Co", "Co", "Co", "Co", "Co", "Co", "Co", "Co", "Co", "Co", "Co", "Co", "Co", "Co", "Co", "Co", "Co", "Co", "Co", "Co", "Co", "Co", "Co", "Co", "Co", "Co", "Co", "Co", "Co", "Co", "Co", "Co", "Co", "Co", "Co", "Co", "Co", "Co", "Co", "Co", "Co", "Co", "Co", "Co", "Co", "Co", "Co", "Co", "Co", "Co", "Co", "Co", "Co", "Co", "Co", "Co", "Co"], "cell": [[9.8848, 0.0, 0.0], [-4.9424, 8.560488, 0.0], [0.0, 0.0, 12.0507]], "positions": [[-0.0, 0.0, -0.0], [-0.0, 1.426748, 2.00845], [-0.0, 0.0, 4.0169], [-0.0, 1.426748, 6.02535], [-0.0, 0.0, 8.0338], [-0.0, 1.426748, 10.04225], [-1.2356, 2.140122, -0.0], [-1.2356, 3.56687, 2.00845], [-1.2356, 2.140122, 4.0169], [-1.2356, 3.56687, 6.02535], [-1.2356, 2.140122, 8.0338], [-1.2356, 3.56687, 10.04225], [-2.4712, 4.280244, -0.0], [-2.4712, 5.706992, 2.00845], [-2.4712, 4.280244, 4.0169], [-2.4712, 5.706992, 6.02535], [-2.4712, 4.280244, 8.0338], [-2.4712, 5.706992, 10.04225], [-3.7068, 6.420366, -0.0], [-3.7068, 7.847114, 2.00845], [-3.7068, 6.420366, 4.0169], [-3.7068, 7.847114, 6.02535], [-3.7068, 6.420366, 8.0338], [-3.7068, 7.847114, 10.04225], [2.4712, 0.0, -0.0], [2.4712, 1.426748, 2.00845], [2.4712, 0.0, 4.0169], [2.4712, 1.426748, 6.02535], [2.4712, 0.0, 8.0338], [2.4712, 1.426748, 10.04225], [1.2356, 2.140122, -0.0], [1.2356, 3.56687, 2.00845], [1.2356, 2.140122, 4.0169], [1.2356, 3.56687, 6.02535], [1.2356, 2.140122, 8.0338], [1.2356, 3.56687, 10.04225], [-0.0, 4.280244, -0.0], [-0.0, 5.706992, 2.00845], [-0.0, 4.280244, 4.0169], [-0.0, 5.706992, 6.02535], [-0.0, 4.280244, 8.0338], [-0.0, 5.706992, 10.04225], [-1.2356, 6.420366, -0.0], [-1.2356, 7.847114, 2.00845], [-1.2356, 6.420366, 4.0169], [-1.2356, 7.847114, 6.02535], [-1.2356, 6.420366, 8.0338], [-1.2356, 7.847114, 10.04225], [4.9424, 0.0, -0.0], [4.9424, 1.426748, 2.00845], [4.9424, 0.0, 4.0169], [4.9424, 1.426748, 6.02535], [4.9424, 0.0, 8.0338], [4.9424, 1.426748, 10.04225], [3.7068, 2.140122, -0.0], [3.7068, 3.56687, 2.00845], [3.7068, 2.140122, 4.0169], [3.7068, 3.56687, 6.02535], [3.7068, 2.140122, 8.0338], [3.7068, 3.56687, 10.04225], [2.4712, 4.280244, -0.0], [2.4712, 5.706992, 2.00845], [2.4712, 4.280244, 4.0169], [2.4712, 5.706992, 6.02535], [2.4712, 4.280244, 8.0338], [2.4712, 5.706992, 10.04225], [1.2356, 6.420366, -0.0], [1.2356, 7.847114, 2.00845], [1.2356, 6.420366, 4.0169], [1.2356, 7.847114, 6.02535], [1.2356, 6.420366, 8.0338], [1.2356, 7.847114, 10.04225], [7.4136, 0.0, -0.0], [7.4136, 1.426748, 2.00845], [7.4136, 0.0, 4.0169], [7.4136, 1.426748, 6.02535], [7.4136, 0.0, 8.0338], [7.4136, 1.426748, 10.04225], [6.178, 2.140122, -0.0], [6.178, 3.56687, 2.00845], [6.178, 2.140122, 4.0169], [6.178, 3.56687, 6.02535], [6.178, 2.140122, 8.0338], [6.178, 3.56687, 10.04225], [4.9424, 4.280244, -0.0], [4.9424, 5.706992, 2.00845], [4.9424, 4.280244, 4.0169], [4.9424, 5.706992, 6.02535], [4.9424, 4.280244, 8.0338], [4.9424, 5.706992, 10.04225], [3.7068, 6.420366, -0.0], [3.7068, 7.847114, 2.00845], [3.7068, 6.420366, 4.0169], [3.7068, 7.847114, 6.02535], [3.7068, 6.420366, 8.0338], [3.7068, 7.847114, 10.04225]]}}, {"cell": "grain with one As", "site": "in place of one Co, 12 neighbours at 2.50–2.51 Å and the next at 3.51", "energy_from_the_grain_eV": 0.0, "dft_version": "0.2.0", "k_mesh": [7, 7, 5], "energy_eV": -492359.132271192, "stress_GPa": [[-0.9803, -0.0, -0.0], [-0.0, -0.9803, -0.0], [-0.0, -0.0, -1.0466]], "total_site_moment_bohr_magnetons": 178.54, "start_made_by": "relaxation in the learned potential PET-OMat", "start_angstrom": {"symbols": ["As", "Co", "Co", "Co", "Co", "Co", "Co", "Co", "Co", "Co", "Co", "Co", "Co", "Co", "Co", "Co", "Co", "Co", "Co", "Co", "Co", "Co", "Co", "Co", "Co", "Co", "Co", "Co", "Co", "Co", "Co", "Co", "Co", "Co", "Co", "Co", "Co", "Co", "Co", "Co", "Co", "Co", "Co", "Co", "Co", "Co", "Co", "Co", "Co", "Co", "Co", "Co", "Co", "Co", "Co", "Co", "Co", "Co", "Co", "Co", "Co", "Co", "Co", "Co", "Co", "Co", "Co", "Co", "Co", "Co", "Co", "Co", "Co", "Co", "Co", "Co", "Co", "Co", "Co", "Co", "Co", "Co", "Co", "Co", "Co", "Co", "Co", "Co", "Co", "Co", "Co", "Co", "Co", "Co", "Co", "Co"], "cell": [[9.8848, 0.0, 0.0], [-4.9424, 8.560488, 0.0], [0.0, 0.0, 12.0507]], "positions": [[0.000944, 0.003896, 0.004883], [0.000944, 1.449668, 2.05705], [0.000944, 0.003896, 4.030262], [0.000944, 1.432132, 6.030233], [0.000944, 0.003896, 8.030204], [0.000944, 1.449668, 10.003417], [-1.254629, 2.173451, 0.004883], [-1.235223, 3.575008, 2.017028], [-1.236215, 2.14651, 4.024675], [-1.234348, 3.572022, 6.030233], [-1.236215, 2.14651, 8.035791], [-1.235223, 3.575008, 10.043438], [-2.467396, 4.285792, 0.004883], [-2.466866, 5.708276, 2.017028], [-2.470398, 4.284058, 4.024256], [-2.469015, 5.710527, 6.030233], [-2.470398, 4.284058, 8.03621], [-2.466866, 5.708276, 10.043438], [-3.690353, 6.392249, 0.004883], [-3.689381, 7.841498, 2.05705], [-3.704478, 6.421666, 4.024675], [-3.704568, 7.850266, 6.030233], [-3.704478, 6.421666, 8.035791], [-3.689381, 7.841498, 10.003417], [2.50762, 0.006477, 0.004883], [2.480662, 1.435562, 2.018292], [2.475081, 0.004001, 4.024675], [2.471964, 1.43054, 6.030233], [2.475081, 0.004001, 8.035791], [2.480662, 1.435562, 10.042174], [1.256517, 2.173451, 0.004883], [1.237111, 3.575008, 2.017028], [1.238103, 2.14651, 4.024675], [1.236236, 3.572022, 6.030233], [1.238103, 2.14651, 8.035791], [1.237111, 3.575008, 10.043438], [0.000944, 4.286659, 0.004883], [0.000944, 5.710888, 2.01426], [0.000944, 4.284872, 4.022427], [0.000944, 5.710888, 6.030233], [0.000944, 4.284872, 8.038039], [0.000944, 5.710888, 10.046206], [-1.232475, 6.423003, 0.004883], [-1.230698, 7.849381, 2.017028], [-1.234022, 6.423896, 4.022427], [-1.233723, 7.850116, 6.030233], [-1.234022, 6.423896, 8.038039], [-1.230698, 7.849381, 10.043438], [4.943344, 0.000593, 0.004883], [4.943344, 1.429635, 2.015152], [4.943344, 0.00406, 4.024256], [4.943344, 1.430827, 6.030233], [4.943344, 0.00406, 8.03621], [4.943344, 1.429635, 10.045314], [3.712102, 2.146534, 0.004883], [3.70687, 3.571271, 2.015152], [3.708044, 2.144192, 4.02337], [3.707902, 3.570675, 6.030233], [3.708044, 2.144192, 8.037096], [3.70687, 3.571271, 10.045314], [2.469284, 4.285792, 0.004883], [2.468754, 5.708276, 2.017028], [2.472286, 4.284058, 4.024256], [2.470903, 5.710527, 6.030233], [2.472286, 4.284058, 8.03621], [2.468754, 5.708276, 10.043438], [1.234363, 6.423003, 0.004883], [1.232587, 7.849381, 2.017028], [1.23591, 6.423896, 4.022427], [1.235611, 7.850116, 6.030233], [1.23591, 6.423896, 8.038039], [1.232587, 7.849381, 10.043438], [7.379068, 0.006477, 0.004883], [7.406026, 1.435562, 2.018292], [7.411607, 0.004001, 4.024675], [7.414724, 1.43054, 6.030233], [7.411607, 0.004001, 8.035791], [7.406026, 1.435562, 10.042174], [6.174587, 2.146534, 0.004883], [6.179819, 3.571271, 2.015152], [6.178644, 2.144192, 4.02337], [6.178786, 3.570675, 6.030233], [6.178644, 2.144192, 8.037096], [6.179819, 3.571271, 10.045314], [4.943344, 4.279109, 0.004883], [4.943344, 5.701052, 2.018292], [4.943344, 4.283794, 4.02337], [4.943344, 5.711097, 6.030233], [4.943344, 4.283794, 8.037096], [4.943344, 5.701052, 10.042174], [3.692241, 6.392249, 0.004883], [3.691269, 7.841498, 2.05705], [3.706366, 6.421666, 4.024675], [3.706456, 7.850266, 6.030233], [3.706366, 6.421666, 8.035791], [3.691269, 7.841498, 10.003417]]}, "relaxed_by_dft_angstrom": {"symbols": ["As", "Co", "Co", "Co", "Co", "Co", "Co", "Co", "Co", "Co", "Co", "Co", "Co", "Co", "Co", "Co", "Co", "Co", "Co", "Co", "Co", "Co", "Co", "Co", "Co", "Co", "Co", "Co", "Co", "Co", "Co", "Co", "Co", "Co", "Co", "Co", "Co", "Co", "Co", "Co", "Co", "Co", "Co", "Co", "Co", "Co", "Co", "Co", "Co", "Co", "Co", "Co", "Co", "Co", "Co", "Co", "Co", "Co", "Co", "Co", "Co", "Co", "Co", "Co", "Co", "Co", "Co", "Co", "Co", "Co", "Co", "Co", "Co", "Co", "Co", "Co", "Co", "Co", "Co", "Co", "Co", "Co", "Co", "Co", "Co", "Co", "Co", "Co", "Co", "Co", "Co", "Co", "Co", "Co", "Co", "Co"], "cell": [[9.8848, 0.0, 0.0], [-4.9424, 8.560488, 0.0], [0.0, 0.0, 12.0507]], "positions": [[0.000944, 0.003896, 0.004883], [0.000944, 1.445214, 2.063241], [0.000944, 0.003896, 4.05428], [0.000944, 1.437801, 6.030233], [0.000944, 0.003896, 8.006186], [0.000944, 1.445214, 9.997225], [-1.250819, 2.172244, 0.004883], [-1.235421, 3.577717, 2.012551], [-1.235749, 2.146985, 4.016079], [-1.234781, 3.572165, 6.030233], [-1.235749, 2.146985, 8.044387], [-1.235421, 3.577717, 10.047915], [-2.471783, 4.283259, 0.004883], [-2.464619, 5.706751, 2.012551], [-2.469735, 4.284441, 4.022343], [-2.469108, 5.71008, 6.030233], [-2.469735, 4.284441, 8.038123], [-2.464619, 5.706751, 10.047915], [-3.689493, 6.396152, 0.004883], [-3.693238, 7.843725, 2.063241], [-3.703833, 6.421833, 4.016079], [-3.699658, 7.847432, 6.030233], [-3.703833, 6.421833, 8.044387], [-3.693238, 7.843725, 9.997225], [2.504669, 0.003781, 0.004883], [2.485403, 1.4383, 2.023095], [2.475259, 0.003359, 4.016079], [2.47149, 1.430267, 6.030233], [2.475259, 0.003359, 8.044387], [2.485403, 1.4383, 10.037372], [1.252707, 2.172244, 0.004883], [1.237309, 3.577717, 2.012551], [1.237637, 2.146985, 4.016079], [1.236669, 3.572165, 6.030233], [1.237637, 2.146985, 8.044387], [1.237309, 3.577717, 10.047915], [0.000944, 4.298756, 0.004883], [0.000944, 5.710888, 2.0222], [0.000944, 4.285653, 4.02621], [0.000944, 5.710888, 6.030233], [0.000944, 4.285653, 8.034256], [0.000944, 5.710888, 10.038266], [-1.221998, 6.416954, 0.004883], [-1.228254, 7.848197, 2.012551], [-1.233346, 6.423506, 4.02621], [-1.233382, 7.85042, 6.030233], [-1.233346, 6.423506, 8.034256], [-1.228254, 7.848197, 10.047915], [4.943344, 0.005659, 0.004883], [4.943344, 1.430138, 2.014794], [4.943344, 0.003295, 4.022343], [4.943344, 1.428456, 6.030233], [4.943344, 0.003295, 8.038123], [4.943344, 1.430138, 10.045672], [3.713526, 2.147356, 0.004883], [3.707306, 3.571019, 2.014794], [3.708628, 2.144529, 4.024975], [3.705849, 3.57186, 6.030233], [3.708628, 2.144529, 8.035491], [3.707306, 3.571019, 10.045672], [2.473671, 4.283259, 0.004883], [2.466507, 5.706751, 2.012551], [2.471624, 4.284441, 4.022343], [2.470996, 5.71008, 6.030233], [2.471624, 4.284441, 8.038123], [2.466507, 5.706751, 10.047915], [1.223886, 6.416954, 0.004883], [1.230142, 7.848197, 2.012551], [1.235234, 6.423506, 4.02621], [1.23527, 7.85042, 6.030233], [1.235234, 6.423506, 8.034256], [1.230142, 7.848197, 10.047915], [7.382019, 0.003781, 0.004883], [7.401285, 1.4383, 2.023095], [7.411429, 0.003359, 4.016079], [7.415198, 1.430267, 6.030233], [7.411429, 0.003359, 8.044387], [7.401285, 1.4383, 10.037372], [6.173162, 2.147356, 0.004883], [6.179382, 3.571019, 2.014794], [6.17806, 2.144529, 4.024975], [6.180839, 3.57186, 6.030233], [6.17806, 2.144529, 8.035491], [6.179382, 3.571019, 10.045672], [4.943344, 4.277464, 0.004883], [4.943344, 5.695578, 2.023095], [4.943344, 4.28312, 4.024975], [4.943344, 5.711643, 6.030233], [4.943344, 4.28312, 8.035491], [4.943344, 5.695578, 10.037372], [3.691382, 6.396152, 0.004883], [3.695126, 7.843725, 2.063241], [3.705721, 6.421833, 4.016079], [3.701546, 7.847432, 6.030233], [3.705721, 6.421833, 8.044387], [3.695126, 7.843725, 9.997225]]}}, {"cell": "clean (11-22) twin boundary", "dft_version": "0.2.0", "k_mesh": [5, 5, 2], "energy_eV": -410519.5424346271, "stress_GPa": [[1.3604, -0.0, -0.0], [-0.0, 0.4799, -0.1752], [-0.0, -0.1752, 0.0908]], "total_site_moment_bohr_magnetons": 152.52, "start_made_by": "relaxation in the learned potential PET-OMat", "start_angstrom": {"symbols": ["Co", "Co", "Co", "Co", "Co", "Co", "Co", "Co", "Co", "Co", "Co", "Co", "Co", "Co", "Co", "Co", "Co", "Co", "Co", "Co", "Co", "Co", "Co", "Co", "Co", "Co", "Co", "Co", "Co", "Co", "Co", "Co", "Co", "Co", "Co", "Co", "Co", "Co", "Co", "Co", "Co", "Co", "Co", "Co", "Co", "Co", "Co", "Co", "Co", "Co", "Co", "Co", "Co", "Co", "Co", "Co", "Co", "Co", "Co", "Co", "Co", "Co", "Co", "Co", "Co", "Co", "Co", "Co", "Co", "Co", "Co", "Co", "Co", "Co", "Co", "Co", "Co", "Co", "Co", "Co"], "cell": [[4.280244, 4.716176, -0.0], [-4.280244, 4.716176, -0.0], [0.0, 0.786029, 21.322806]], "positions": [[0.723944, 2.575243, 16.57412], [1.429356, 4.933331, 16.57412], [-1.423323, 6.639956, 17.659697], [-0.703622, 8.998044, 17.659697], [-3.556902, 5.983425, 18.693677], [1.429957, 3.625337, 18.693677], [2.86173, 5.321001, 19.757704], [-0.70843, 7.679089, 19.757704], [0.722395, 4.665199, 20.803039], [-2.849339, 7.023287, 20.803039], [2.862517, 3.218918, 0.538792], [-0.709217, 5.577006, 0.538792], [0.721608, 2.563116, 1.584127], [-2.848552, 4.921204, 1.584127], [-1.41678, 6.616868, 2.648154], [3.570079, 4.25878, 2.648154], [0.716799, 1.244161, 3.682134], [1.4365, 3.602249, 3.682134], [-1.416178, 5.308874, 4.767712], [-0.710766, 7.666962, 4.767712], [3.580911, 5.60091, 15.579038], [-1.427612, 7.958998, 15.579038], [0.703545, 3.863299, 14.423604], [-2.830489, 6.221387, 14.423604], [-1.425213, 7.945922, 13.262714], [-0.701731, 5.587834, 13.262714], [0.724181, 2.568097, 12.275909], [1.429119, 4.926185, 12.275909], [-1.421159, 6.626844, 11.177672], [-0.705785, 8.984932, 11.177672], [0.718963, 1.257273, 10.164159], [1.434337, 3.615361, 10.164159], [-1.415941, 5.31602, 9.065922], [-0.711003, 7.674108, 9.065922], [0.714909, 4.65437, 8.079118], [1.438391, 2.296283, 8.079118], [2.843667, 4.020818, 6.918227], [-0.690367, 6.378906, 6.918227], [1.440789, 2.283207, 5.762793], [-3.567734, 4.641295, 5.762793], [0.723944, 7.291419, 16.57412], [-2.850888, 4.933331, 16.57412], [2.856921, 6.639956, 17.659697], [-0.703622, 4.281868, 17.659697], [0.723342, 5.983425, 18.693677], [1.429957, 8.341513, 18.693677], [-1.418514, 5.321001, 19.757704], [-0.70843, 2.962913, 19.757704], [0.722395, 9.381375, 20.803039], [1.430905, 7.023287, 20.803039], [-1.417727, 3.218918, 0.538792], [-0.709217, 0.86083, 0.538792], [0.721608, 7.279292, 1.584127], [1.431692, 4.921204, 1.584127], [-1.41678, 1.900692, 2.648154], [-0.710165, 4.25878, 2.648154], [0.716799, 5.960337, 3.682134], [-2.843743, 3.602249, 3.682134], [2.864065, 5.308874, 4.767712], [-0.710766, 2.950786, 4.767712], [-0.699333, 5.60091, 15.579038], [-1.427612, 3.242822, 15.579038], [0.703545, 8.579475, 14.423604], [1.449755, 6.221387, 14.423604], [-1.425213, 3.229747, 13.262714], [3.578513, 5.587834, 13.262714], [0.724181, 7.284273, 12.275909], [-2.851125, 4.926185, 12.275909], [2.859085, 6.626844, 11.177672], [-0.705785, 4.268756, 11.177672], [0.718963, 5.973449, 10.164159], [-2.845907, 3.615361, 10.164159], [2.864303, 5.31602, 9.065922], [-0.711003, 2.957932, 9.065922], [-3.565335, 4.65437, 8.079118], [1.438391, 7.012458, 8.079118], [-1.436577, 4.020818, 6.918227], [-0.690367, 1.66273, 6.918227], [1.440789, 6.999383, 5.762793], [0.71251, 4.641295, 5.762793]]}, "relaxed_by_dft_angstrom": {"symbols": ["Co", "Co", "Co", "Co", "Co", "Co", "Co", "Co", "Co", "Co", "Co", "Co", "Co", "Co", "Co", "Co", "Co", "Co", "Co", "Co", "Co", "Co", "Co", "Co", "Co", "Co", "Co", "Co", "Co", "Co", "Co", "Co", "Co", "Co", "Co", "Co", "Co", "Co", "Co", "Co", "Co", "Co", "Co", "Co", "Co", "Co", "Co", "Co", "Co", "Co", "Co", "Co", "Co", "Co", "Co", "Co", "Co", "Co", "Co", "Co", "Co", "Co", "Co", "Co", "Co", "Co", "Co", "Co", "Co", "Co", "Co", "Co", "Co", "Co", "Co", "Co", "Co", "Co", "Co", "Co"], "cell": [[4.280244, 4.716176, 0.0], [-4.280244, 4.716176, 0.0], [0.0, 0.786029, 21.322806]], "positions": [[0.732962, 2.529974, 16.562484], [1.420337, 4.888062, 16.562484], [-1.426936, 6.599823, 17.658093], [-0.700009, 8.957911, 17.658093], [-3.56011, 5.962594, 18.68955], [1.433165, 3.604506, 18.68955], [2.861705, 5.31477, 19.758347], [-0.708406, 7.672858, 19.758347], [0.724321, 4.660887, 20.80102], [-2.851266, 7.018975, 20.80102], [2.864443, 3.22323, 0.540811], [-0.711144, 5.581318, 0.540811], [0.721583, 2.569347, 1.583484], [-2.848528, 4.927435, 1.583484], [-1.419988, 6.637699, 2.652281], [3.573287, 4.279611, 2.652281], [0.713186, 1.284294, 3.683738], [1.440113, 3.642382, 3.683738], [-1.40716, 5.354143, 4.779347], [-0.719785, 7.712231, 4.779347], [3.563577, 5.572901, 15.574572], [-1.410278, 7.930989, 15.574572], [0.697778, 3.814383, 14.421093], [-2.824722, 6.172471, 14.421093], [-1.410593, 7.943969, 13.262418], [-0.716351, 5.585881, 13.262418], [0.733114, 2.537089, 12.284213], [1.420186, 4.895177, 12.284213], [-1.429402, 6.611504, 11.176826], [-0.697543, 8.969592, 11.176826], [0.71072, 1.272613, 10.165005], [1.442579, 3.630701, 10.165005], [-1.407008, 5.347028, 9.057618], [-0.719936, 7.705116, 9.057618], [0.729529, 4.656324, 8.079413], [1.423771, 2.298236, 8.079413], [2.8379, 4.069734, 6.920738], [-0.6846, 6.427822, 6.920738], [1.423455, 2.311216, 5.76726], [-3.5504, 4.669304, 5.76726], [0.732962, 7.24615, 16.562484], [-2.859907, 4.888062, 16.562484], [2.853308, 6.599823, 17.658093], [-0.700009, 4.241735, 17.658093], [0.720134, 5.962594, 18.68955], [1.433165, 8.320682, 18.68955], [-1.418539, 5.31477, 19.758347], [-0.708406, 2.956682, 19.758347], [0.724321, 9.377063, 20.80102], [1.428978, 7.018975, 20.80102], [-1.415801, 3.22323, 0.540811], [-0.711144, 0.865142, 0.540811], [0.721583, 7.285523, 1.583484], [1.431716, 4.927435, 1.583484], [-1.419988, 1.921523, 2.652281], [-0.706957, 4.279611, 2.652281], [0.713186, 6.00047, 3.683738], [-2.840131, 3.642382, 3.683738], [2.873084, 5.354143, 4.779347], [-0.719785, 2.996055, 4.779347], [-0.716667, 5.572901, 15.574572], [-1.410278, 3.214813, 15.574572], [0.697778, 8.530559, 14.421093], [1.455522, 6.172471, 14.421093], [-1.410593, 3.227793, 13.262418], [3.563893, 5.585881, 13.262418], [0.733114, 7.253265, 12.284213], [-2.860058, 4.895177, 12.284213], [2.850842, 6.611504, 11.176826], [-0.697543, 4.253416, 11.176826], [0.71072, 5.988789, 10.165005], [-2.837665, 3.630701, 10.165005], [2.873236, 5.347028, 9.057618], [-0.719936, 2.98894, 9.057618], [-3.550715, 4.656324, 8.079413], [1.423771, 7.014412, 8.079413], [-1.442344, 4.069734, 6.920738], [-0.6846, 1.711646, 6.920738], [1.423455, 7.027392, 5.76726], [0.729844, 4.669304, 5.76726]]}}, {"cell": "(11-22) twin boundary with one As", "site": "in place of one Co, 0.0 Å from site 1, with like sites only 2.31 Å apart, 11 neighbours at 2.38–2.57 Å and the next at 3.43", "energy_from_the_grain_eV": -0.223, "dft_version": "0.2.0", "k_mesh": [5, 5, 2], "energy_eV": -410252.6450612846, "stress_GPa": [[0.3293, 0.0286, -0.0442], [0.0286, -0.4114, -0.06], [-0.0442, -0.06, -0.8384]], "total_site_moment_bohr_magnetons": 150.03, "start_made_by": "relaxation in the learned potential PET-OMat", "start_angstrom": {"symbols": ["Co", "Co", "Co", "Co", "Co", "Co", "Co", "Co", "Co", "Co", "Co", "Co", "Co", "Co", "Co", "Co", "Co", "Co", "Co", "Co", "Co", "Co", "Co", "Co", "Co", "Co", "Co", "Co", "Co", "Co", "Co", "Co", "Co", "Co", "Co", "Co", "Co", "Co", "Co", "Co", "Co", "Co", "Co", "Co", "Co", "Co", "Co", "Co", "Co", "Co", "Co", "Co", "Co", "Co", "Co", "Co", "Co", "Co", "Co", "Co", "Co", "Co", "Co", "Co", "Co", "Co", "Co", "Co", "Co", "Co", "Co", "Co", "Co", "Co", "Co", "As", "Co", "Co", "Co", "Co"], "cell": [[4.280244, 4.716176, 0.0], [-4.280244, 4.716176, 0.0], [0.0, 0.786029, 21.322806]], "positions": [[0.736777, 2.531142, 16.571051], [1.424618, 4.889452, 16.570809], [-1.423454, 6.599669, 17.665563], [-0.695996, 8.958161, 17.664884], [-3.55671, 5.962007, 18.695253], [1.437207, 3.604507, 18.694782], [2.864975, 5.313873, 19.762429], [-0.70432, 7.672416, 19.762046], [0.727884, 4.659811, 20.803867], [-2.846985, 7.017664, 20.803004], [2.86758, 3.221939, 0.542068], [-0.706948, 5.58002, 0.541435], [0.724409, 2.567204, 1.581165], [-2.843916, 4.925347, 1.582001], [-1.415574, 6.634969, 2.648838], [3.577482, 4.277959, 2.649979], [0.716151, 1.281623, 3.677233], [1.443155, 3.635996, 3.67792], [-1.402939, 5.351873, 4.769508], [-0.717073, 7.712882, 4.771556], [3.567055, 5.573785, 15.584743], [-1.406209, 7.931066, 15.584642], [0.700687, 3.818764, 14.432638], [-2.822258, 6.178493, 14.434824], [-1.407497, 7.950632, 13.274427], [-0.713793, 5.594191, 13.275701], [0.737913, 2.541711, 12.297251], [1.425253, 4.901724, 12.299105], [-1.424693, 6.61939, 11.191327], [-0.692376, 8.981024, 11.192155], [0.716887, 1.285445, 10.178978], [1.452757, 3.633451, 10.173728], [-1.402703, 5.358129, 9.073711], [-0.739422, 7.728428, 9.07434], [0.725452, 4.626414, 8.081234], [1.432587, 2.310346, 8.087492], [2.841564, 4.065321, 6.908373], [-0.702072, 6.41402, 6.902229], [1.432312, 2.304113, 5.766282], [-3.557183, 4.683581, 5.744871], [0.736119, 7.247181, 16.57132], [-2.855782, 4.889194, 16.570889], [2.856897, 6.599574, 17.665876], [-0.696007, 4.242044, 17.664853], [0.723256, 5.96221, 18.695342], [1.437277, 8.320491, 18.694852], [-1.415063, 5.313668, 19.762486], [-0.704006, 2.956215, 19.762167], [0.727331, 9.375695, 20.803639], [1.433131, 7.018155, 20.803385], [-1.412805, 3.221828, 0.54144], [-0.707056, 0.863574, 0.541004], [0.725216, 7.283547, 1.583645], [1.4349, 4.925955, 1.583666], [-1.41715, 1.917689, 2.647856], [-0.703661, 4.277829, 2.649766], [0.717675, 5.999088, 3.686681], [-2.836964, 3.632765, 3.686874], [2.868689, 5.352911, 4.773072], [-0.720129, 2.989539, 4.769203], [-0.713896, 5.573185, 15.584688], [-1.407087, 3.213953, 15.585684], [0.702581, 8.536295, 14.432233], [1.458015, 6.176204, 14.432712], [-1.407598, 3.232765, 13.275409], [3.569143, 5.592952, 13.275304], [0.735523, 7.258939, 12.302227], [-2.85622, 4.898234, 12.290119], [2.859418, 6.618478, 11.197774], [-0.692843, 4.2621, 11.197545], [0.708939, 5.970031, 10.207198], [-2.8302, 3.663868, 10.20663], [2.887326, 5.329026, 9.072296], [-0.686752, 3.004088, 9.082973], [-3.543767, 4.712907, 8.066248], [1.421301, 7.026739, 8.102021], [-1.441851, 4.095747, 6.902919], [-0.64349, 1.714977, 6.888822], [1.415618, 7.022463, 5.753434], [0.726437, 4.641636, 5.757316]]}, "relaxed_by_dft_angstrom": {"symbols": ["Co", "Co", "Co", "Co", "Co", "Co", "Co", "Co", "Co", "Co", "Co", "Co", "Co", "Co", "Co", "Co", "Co", "Co", "Co", "Co", "Co", "Co", "Co", "Co", "Co", "Co", "Co", "Co", "Co", "Co", "Co", "Co", "Co", "Co", "Co", "Co", "Co", "Co", "Co", "Co", "Co", "Co", "Co", "Co", "Co", "Co", "Co", "Co", "Co", "Co", "Co", "Co", "Co", "Co", "Co", "Co", "Co", "Co", "Co", "Co", "Co", "Co", "Co", "Co", "Co", "Co", "Co", "Co", "Co", "Co", "Co", "Co", "Co", "Co", "Co", "As", "Co", "Co", "Co", "Co"], "cell": [[4.280244, 4.716176, 0.0], [-4.280244, 4.716176, 0.0], [0.0, 0.786029, 21.322806]], "positions": [[0.736125, 2.513255, 16.571762], [1.424525, 4.872197, 16.572255], [-1.42604, 6.584231, 17.664658], [-0.692347, 8.942595, 17.666678], [-3.56128, 5.957253, 18.697327], [1.441117, 3.596651, 18.695555], [2.861261, 5.306967, 19.762009], [-0.702946, 7.664952, 19.762965], [0.723842, 4.654084, 20.79869], [-2.845329, 7.011221, 20.800732], [2.862918, 3.227235, 0.540463], [-0.706791, 5.579872, 0.537092], [0.720013, 2.574617, 1.573288], [-2.847601, 4.928934, 1.577618], [-1.418527, 6.63377, 2.639177], [3.573684, 4.280839, 2.642519], [0.714223, 1.290983, 3.667018], [1.436777, 3.637378, 3.669503], [-1.40449, 5.366795, 4.770044], [-0.729388, 7.722506, 4.760217], [3.566139, 5.551772, 15.590884], [-1.405139, 7.912522, 15.593869], [0.702968, 3.809862, 14.443157], [-2.819547, 6.168472, 14.43924], [-1.405337, 7.96724, 13.285645], [-0.709493, 5.630264, 13.27644], [0.74551, 2.549152, 12.308486], [1.421703, 4.919036, 12.298285], [-1.41728, 6.63622, 11.20063], [-0.6939, 8.998837, 11.201506], [0.727679, 1.273709, 10.19196], [1.447821, 3.628936, 10.184929], [-1.397692, 5.351524, 9.103801], [-0.736231, 7.73522, 9.067412], [0.727635, 4.630559, 8.07005], [1.449555, 2.320551, 8.0888], [2.853865, 4.070616, 6.895015], [-0.691712, 6.406692, 6.913424], [1.429991, 2.309816, 5.772501], [-3.570587, 4.697973, 5.724366], [0.735105, 7.228986, 16.569853], [-2.855311, 4.872637, 16.571377], [2.853638, 6.584618, 17.666265], [-0.692626, 4.226222, 17.666343], [0.718748, 5.957795, 18.697793], [1.440633, 8.313275, 18.695567], [-1.419206, 5.307277, 19.761458], [-0.702364, 2.948291, 19.762717], [0.72335, 9.371363, 20.800031], [1.434184, 7.012142, 20.801366], [-1.418246, 3.226146, 0.537111], [-0.70756, 0.864754, 0.537576], [0.720849, 7.289655, 1.57937], [1.430829, 4.928934, 1.577124], [-1.421224, 1.921277, 2.637444], [-0.709264, 4.277753, 2.644155], [0.71896, 6.012276, 3.681748], [-2.843698, 3.642051, 3.685704], [2.859454, 5.364367, 4.762114], [-0.727579, 2.987811, 4.750869], [-0.712491, 5.548884, 15.588412], [-1.406284, 3.195013, 15.595712], [0.701933, 8.525869, 14.441201], [1.46422, 6.167168, 14.436492], [-1.401424, 3.25933, 13.29019], [3.572954, 5.613538, 13.276365], [0.750759, 7.276558, 12.307149], [-2.848987, 4.917016, 12.293978], [2.870496, 6.623906, 11.208047], [-0.697447, 4.275462, 11.199036], [0.718656, 5.95127, 10.228598], [-2.834064, 3.664987, 10.18438], [2.884405, 5.300756, 9.098041], [-0.671418, 3.007312, 9.083161], [-3.543515, 4.738886, 8.053878], [1.442895, 7.030502, 8.1155], [-1.45198, 4.109273, 6.895651], [-0.657612, 1.721766, 6.889008], [1.393413, 7.022408, 5.737266], [0.724172, 4.629436, 5.736992]]}}, {"cell": "(11-22) twin boundary with one As", "site": "in place of one Co, 0.0 Å from site 3, with like sites only 2.48 Å apart, 12 neighbours at 2.50–2.59 Å and the next at 3.48", "energy_from_the_grain_eV": -0.093, "dft_version": "0.2.0", "k_mesh": [5, 5, 2], "energy_eV": -410252.51528720313, "stress_GPa": [[0.1799, 0.0228, -0.0112], [0.0228, -0.3758, 0.0237], [-0.0112, 0.0237, -0.782]], "total_site_moment_bohr_magnetons": 150.01, "start_made_by": "relaxation in the learned potential PET-OMat", "start_angstrom": {"symbols": ["Co", "Co", "Co", "Co", "Co", "Co", "Co", "Co", "Co", "Co", "Co", "Co", "Co", "Co", "Co", "Co", "Co", "Co", "Co", "Co", "Co", "Co", "Co", "Co", "Co", "Co", "Co", "Co", "Co", "Co", "Co", "Co", "Co", "Co", "Co", "Co", "Co", "Co", "Co", "Co", "Co", "Co", "Co", "Co", "Co", "Co", "Co", "Co", "Co", "Co", "Co", "Co", "Co", "Co", "Co", "Co", "Co", "Co", "Co", "Co", "Co", "Co", "Co", "As", "Co", "Co", "Co", "Co", "Co", "Co", "Co", "Co", "Co", "Co", "Co", "Co", "Co", "Co", "Co", "Co"], "cell": [[4.280244, 4.716176, 0.0], [-4.280244, 4.716176, 0.0], [0.0, 0.786029, 21.322806]], "positions": [[0.738626, 2.530393, 16.58013], [1.428459, 4.874061, 16.607529], [-1.424961, 6.597819, 17.678718], [-0.695581, 8.952218, 17.677264], [-3.555939, 5.963633, 18.705097], [1.43605, 3.610115, 18.698169], [2.865233, 5.315287, 19.77337], [-0.705754, 7.672838, 19.773355], [0.728547, 4.659742, 20.813246], [-2.846652, 7.017434, 20.814231], [2.867783, 3.222324, 0.551742], [-0.706011, 5.580935, 0.55123], [0.724748, 2.568603, 1.592315], [-2.844135, 4.92732, 1.591068], [-1.416602, 6.636712, 2.659229], [3.577891, 4.278893, 2.658748], [0.716681, 1.282756, 3.689359], [1.444955, 3.641214, 3.688282], [-1.40347, 5.353651, 4.782995], [-0.71549, 7.712329, 4.782018], [3.597621, 5.552925, 15.599551], [-1.412096, 7.918916, 15.588591], [0.694902, 3.787257, 14.425643], [-2.837922, 6.181135, 14.425425], [-1.413894, 7.941572, 13.259114], [-0.752383, 5.582231, 13.254214], [0.737906, 2.545498, 12.276735], [1.428303, 4.889099, 12.248847], [-1.428529, 6.618678, 11.166199], [-0.693224, 8.972396, 11.167643], [0.714175, 1.282658, 10.159969], [1.444613, 3.644408, 10.166241], [-1.403504, 5.355536, 9.051869], [-0.718038, 7.714156, 9.05293], [0.733716, 4.66388, 8.07753], [1.426991, 2.307055, 8.076539], [2.841067, 4.072699, 6.919998], [-0.679376, 6.431103, 6.919776], [1.428076, 2.308608, 5.768616], [-3.547054, 4.666014, 5.769062], [0.724935, 7.267553, 16.60317], [-2.854477, 4.896125, 16.570231], [2.862057, 6.596569, 17.679346], [-0.695216, 4.239795, 17.676145], [0.722148, 5.965844, 18.709495], [1.437801, 8.321062, 18.703932], [-1.414928, 5.314373, 19.773679], [-0.703528, 2.957133, 19.771741], [0.727204, 9.376239, 20.813039], [1.433632, 7.019619, 20.813399], [-1.412207, 3.222697, 0.551758], [-0.706763, 0.86513, 0.55131], [0.725244, 7.284765, 1.592284], [1.43643, 4.926737, 1.591965], [-1.416491, 1.920336, 2.659489], [-0.702619, 4.279078, 2.658762], [0.716332, 5.998862, 3.688805], [-2.835194, 3.641721, 3.688077], [2.877113, 5.35339, 4.782533], [-0.715094, 2.996536, 4.781968], [-0.753231, 5.559416, 15.590897], [-1.389773, 3.231982, 15.604277], [0.700006, 8.55117, 14.425626], [1.482074, 6.145643, 14.425806], [-1.391599, 3.25653, 13.241553], [3.599154, 5.575303, 13.247233], [0.723826, 7.281996, 12.253872], [-2.855407, 4.910629, 12.285045], [2.858332, 6.617157, 11.167208], [-0.692693, 4.260186, 11.168075], [0.712995, 6.000873, 10.154946], [-2.833328, 3.639606, 10.160126], [2.87588, 5.356359, 9.05301], [-0.716548, 2.997559, 9.05446], [-3.547646, 4.665838, 8.078069], [1.426245, 7.024792, 8.075582], [-1.439176, 4.073025, 6.920248], [-0.680357, 1.714731, 6.919863], [1.42868, 7.024942, 5.766755], [0.733506, 4.666887, 5.76865]]}, "relaxed_by_dft_angstrom": {"symbols": ["Co", "Co", "Co", "Co", "Co", "Co", "Co", "Co", "Co", "Co", "Co", "Co", "Co", "Co", "Co", "Co", "Co", "Co", "Co", "Co", "Co", "Co", "Co", "Co", "Co", "Co", "Co", "Co", "Co", "Co", "Co", "Co", "Co", "Co", "Co", "Co", "Co", "Co", "Co", "Co", "Co", "Co", "Co", "Co", "Co", "Co", "Co", "Co", "Co", "Co", "Co", "Co", "Co", "Co", "Co", "Co", "Co", "Co", "Co", "Co", "Co", "Co", "Co", "As", "Co", "Co", "Co", "Co", "Co", "Co", "Co", "Co", "Co", "Co", "Co", "Co", "Co", "Co", "Co", "Co"], "cell": [[4.280244, 4.716176, 0.0], [-4.280244, 4.716176, 0.0], [0.0, 0.786029, 21.322806]], "positions": [[0.731433, 2.523075, 16.596991], [1.433162, 4.865197, 16.591962], [-1.422496, 6.591782, 17.681715], [-0.704911, 8.940846, 17.672504], [-3.5582, 5.959946, 18.713269], [1.436743, 3.592408, 18.702479], [2.865012, 5.307087, 19.782625], [-0.70597, 7.656891, 19.770843], [0.726551, 4.657708, 20.817905], [-2.846333, 7.009594, 20.81529], [2.865556, 3.222951, 0.554459], [-0.704504, 5.579323, 0.553745], [0.721983, 2.572541, 1.59292], [-2.842003, 4.928429, 1.592078], [-1.420895, 6.639695, 2.658451], [3.58174, 4.279411, 2.656625], [0.712445, 1.29708, 3.689261], [1.447774, 3.653075, 3.68882], [-1.405819, 5.368303, 4.783672], [-0.716035, 7.723846, 4.782484], [3.600108, 5.54372, 15.593556], [-1.408732, 7.897438, 15.590867], [0.703045, 3.749421, 14.431008], [-2.806365, 6.172835, 14.428398], [-1.407925, 7.94033, 13.259015], [-0.724836, 5.571202, 13.246065], [0.735034, 2.553386, 12.263788], [1.434441, 4.895088, 12.268244], [-1.424247, 6.621286, 11.162277], [-0.701638, 8.970278, 11.174759], [0.713697, 1.285649, 10.155913], [1.44703, 3.6383, 10.162606], [-1.39889, 5.355613, 9.047403], [-0.721433, 7.708237, 9.05081], [0.735795, 4.650772, 8.072299], [1.426895, 2.289281, 8.077056], [2.839711, 4.083601, 6.915144], [-0.677787, 6.445223, 6.916674], [1.426348, 2.32459, 5.763922], [-3.548862, 4.680266, 5.762227], [0.717243, 7.276321, 16.627924], [-2.864758, 4.896041, 16.587194], [2.858107, 6.595859, 17.695827], [-0.702636, 4.221174, 17.679942], [0.724312, 5.949648, 18.714897], [1.430815, 8.305181, 18.705882], [-1.415852, 5.309723, 19.77759], [-0.704087, 2.947432, 19.776892], [0.725468, 9.37508, 20.820896], [1.433533, 7.00945, 20.813101], [-1.415228, 3.226265, 0.555959], [-0.705679, 0.862762, 0.552322], [0.723021, 7.288481, 1.592573], [1.438216, 4.927114, 1.589602], [-1.420993, 1.923813, 2.658601], [-0.69853, 4.279352, 2.657877], [0.713203, 6.012278, 3.688794], [-2.833125, 3.65314, 3.688672], [2.875571, 5.366661, 4.783069], [-0.716861, 3.009126, 4.783955], [-0.732002, 5.519227, 15.592022], [-1.402369, 3.217464, 15.607127], [0.728867, 8.572517, 14.427753], [1.459379, 6.181344, 14.427808], [-1.397901, 3.271501, 13.244525], [3.602433, 5.59055, 13.25574], [0.722094, 7.309345, 12.230183], [-2.862891, 4.926783, 12.270021], [2.856793, 6.625763, 11.151257], [-0.697505, 4.250319, 11.161902], [0.71645, 5.991871, 10.153029], [-2.839134, 3.636724, 10.154574], [2.878415, 5.355202, 9.042655], [-0.716843, 2.996669, 9.043621], [-3.548796, 4.658312, 8.072543], [1.424977, 7.011039, 8.07913], [-1.443225, 4.088462, 6.916537], [-0.681746, 1.727874, 6.917077], [1.427373, 7.038696, 5.764671], [0.730315, 4.682025, 5.761139]]}}, {"cell": "(11-22) twin boundary with one As", "site": "in place of one Co, 0.0 Å from site 2, with like sites only 2.46 Å apart, 12 neighbours at 2.48–2.60 Å and the next at 3.44", "energy_from_the_grain_eV": 0.053, "dft_version": "0.2.0", "k_mesh": [5, 5, 2], "energy_eV": -410252.3671574935, "stress_GPa": [[0.2658, -0.0018, 0.0056], [-0.0018, -0.3588, 0.0288], [0.0056, 0.0288, -0.9146]], "total_site_moment_bohr_magnetons": 150.03, "start_made_by": "relaxation in the learned potential PET-OMat", "start_angstrom": {"symbols": ["Co", "Co", "Co", "Co", "Co", "Co", "Co", "Co", "Co", "Co", "Co", "Co", "Co", "Co", "Co", "Co", "Co", "Co", "Co", "Co", "Co", "Co", "Co", "Co", "Co", "Co", "Co", "Co", "Co", "Co", "Co", "Co", "Co", "Co", "Co", "Co", "Co", "Co", "Co", "Co", "Co", "Co", "Co", "Co", "Co", "Co", "Co", "Co", "Co", "Co", "Co", "Co", "Co", "Co", "Co", "Co", "Co", "Co", "Co", "Co", "Co", "Co", "Co", "Co", "Co", "Co", "Co", "Co", "Co", "Co", "Co", "Co", "As", "Co", "Co", "Co", "Co", "Co", "Co", "Co"], "cell": [[4.280244, 4.716176, 0.0], [-4.280244, 4.716176, 0.0], [0.0, 0.786029, 21.322806]], "positions": [[0.735261, 2.529525, 16.574653], [1.42385, 4.887946, 16.573556], [-1.42398, 6.598446, 17.667604], [-0.695672, 8.957221, 17.667609], [-3.556713, 5.961827, 18.697187], [1.437886, 3.604609, 18.696363], [2.865493, 5.314571, 19.763977], [-0.703013, 7.673223, 19.762925], [0.728802, 4.661397, 20.804691], [-2.84518, 7.019699, 20.803394], [2.86949, 3.224258, 0.541895], [-0.704879, 5.582973, 0.541249], [0.727439, 2.570971, 1.582076], [-2.84166, 4.929043, 1.581731], [-1.414168, 6.638835, 2.649724], [3.580657, 4.281466, 2.647808], [0.719232, 1.285325, 3.678605], [1.447407, 3.643933, 3.677213], [-1.397014, 5.356677, 4.771658], [-0.710455, 7.718358, 4.770321], [3.566473, 5.570655, 15.590952], [-1.408869, 7.928544, 15.588472], [0.697764, 3.814303, 14.436338], [-2.824933, 6.172009, 14.437842], [-1.413123, 7.942573, 13.279622], [-0.716779, 5.58811, 13.277513], [0.732161, 2.542645, 12.304122], [1.414661, 4.900634, 12.309011], [-1.433837, 6.60606, 11.184959], [-0.69399, 8.949442, 11.221915], [0.738655, 1.283531, 10.187954], [1.425259, 3.61115, 10.195755], [-1.403697, 5.349319, 9.066104], [-0.711854, 7.674205, 9.071673], [0.698493, 4.64528, 8.063959], [1.436051, 2.30237, 8.07406], [2.853125, 4.051314, 6.87193], [-0.679461, 6.432606, 6.914752], [1.435796, 2.312221, 5.754267], [-3.539606, 4.67072, 5.75132], [0.734734, 7.245119, 16.574296], [-2.855187, 4.886911, 16.573703], [2.856051, 6.598932, 17.668781], [-0.696094, 4.240943, 17.66612], [0.722938, 5.961885, 18.697124], [1.437947, 8.320611, 18.696467], [-1.414482, 5.314328, 19.763714], [-0.702621, 2.957313, 19.763088], [0.728515, 9.377391, 20.804369], [1.435005, 7.019919, 20.803356], [-1.411169, 3.223898, 0.541903], [-0.704286, 0.867041, 0.540801], [0.726967, 7.286033, 1.582701], [1.439634, 4.930009, 1.581654], [-1.412855, 1.924073, 2.648544], [-0.698208, 4.28394, 2.645975], [0.720683, 6.002003, 3.679969], [-2.830727, 3.643301, 3.677986], [2.876272, 5.358662, 4.768199], [-0.714789, 3.000251, 4.773563], [-0.714421, 5.570641, 15.586676], [-1.408058, 3.209577, 15.587626], [0.699916, 8.531278, 14.4379], [1.457063, 6.172495, 14.436349], [-1.410285, 3.229684, 13.272261], [3.565505, 5.585694, 13.284161], [0.729196, 7.263144, 12.307121], [-2.858744, 4.899527, 12.305759], [2.846621, 6.629723, 11.223567], [-0.70002, 4.254904, 11.194689], [0.680182, 6.006388, 10.197134], [-2.834525, 3.641783, 10.189575], [2.871188, 5.343759, 9.038962], [-0.718341, 3.020626, 9.056984], [-3.518494, 4.657568, 8.065632], [1.40624, 7.056338, 8.07548], [-1.439416, 4.08286, 6.926516], [-0.647349, 1.747751, 6.863412], [1.42717, 7.029544, 5.766165], [0.736212, 4.668452, 5.759969]]}, "relaxed_by_dft_angstrom": {"symbols": ["Co", "Co", "Co", "Co", "Co", "Co", "Co", "Co", "Co", "Co", "Co", "Co", "Co", "Co", "Co", "Co", "Co", "Co", "Co", "Co", "Co", "Co", "Co", "Co", "Co", "Co", "Co", "Co", "Co", "Co", "Co", "Co", "Co", "Co", "Co", "Co", "Co", "Co", "Co", "Co", "Co", "Co", "Co", "Co", "Co", "Co", "Co", "Co", "Co", "Co", "Co", "Co", "Co", "Co", "Co", "Co", "Co", "Co", "Co", "Co", "Co", "Co", "Co", "Co", "Co", "Co", "Co", "Co", "Co", "Co", "Co", "Co", "As", "Co", "Co", "Co", "Co", "Co", "Co", "Co"], "cell": [[4.280244, 4.716176, 0.0], [-4.280244, 4.716176, 0.0], [0.0, 0.786029, 21.322806]], "positions": [[0.73641, 2.518639, 16.575232], [1.424329, 4.87684, 16.573155], [-1.425719, 6.590893, 17.669326], [-0.694202, 8.948813, 17.669144], [-3.560076, 5.959962, 18.698165], [1.440359, 3.602782, 18.698256], [2.86332, 5.311322, 19.764891], [-0.701409, 7.670024, 19.764137], [0.725885, 4.659367, 20.80229], [-2.844538, 7.017534, 20.801549], [2.866103, 3.22648, 0.539739], [-0.703854, 5.586135, 0.538328], [0.723863, 2.577381, 1.578807], [-2.841877, 4.937827, 1.578186], [-1.416913, 6.644349, 2.643845], [3.581684, 4.284734, 2.640186], [0.717619, 1.296306, 3.678665], [1.447243, 3.654056, 3.669601], [-1.400426, 5.372149, 4.769822], [-0.711744, 7.731184, 4.765579], [3.565356, 5.560663, 15.597373], [-1.404159, 7.917793, 15.594393], [0.698273, 3.805503, 14.444263], [-2.822612, 6.165149, 14.449246], [-1.4097, 7.953232, 13.282858], [-0.716604, 5.586585, 13.287986], [0.743281, 2.552063, 12.31086], [1.41057, 4.900336, 12.320682], [-1.428107, 6.588502, 11.206186], [-0.698125, 8.942733, 11.228942], [0.741919, 1.284335, 10.184319], [1.42096, 3.594565, 10.203513], [-1.400963, 5.347678, 9.06404], [-0.720841, 7.658508, 9.08895], [0.708887, 4.645468, 8.060808], [1.431956, 2.297639, 8.074598], [2.860701, 4.054156, 6.883998], [-0.685097, 6.430076, 6.908162], [1.434478, 2.336906, 5.749022], [-3.53122, 4.682916, 5.748], [0.736176, 7.235675, 16.574731], [-2.854715, 4.876361, 16.576519], [2.853695, 6.59159, 17.669062], [-0.693815, 4.231609, 17.668215], [0.720447, 5.959362, 18.69803], [1.440196, 8.31822, 18.698525], [-1.417187, 5.311275, 19.764551], [-0.701364, 2.953792, 19.764289], [0.726263, 9.376165, 20.802926], [1.435935, 7.01799, 20.801023], [-1.414403, 3.227942, 0.54031], [-0.704174, 0.870094, 0.539261], [0.724285, 7.292596, 1.576808], [1.439667, 4.93601, 1.575553], [-1.415821, 1.926662, 2.645347], [-0.699338, 4.286415, 2.640279], [0.718474, 6.009794, 3.669426], [-2.834372, 3.653425, 3.667073], [2.876473, 5.367808, 4.767262], [-0.720015, 3.010599, 4.765867], [-0.713736, 5.561777, 15.596089], [-1.405532, 3.201752, 15.590562], [0.702518, 8.526672, 14.444334], [1.457941, 6.16905, 14.442857], [-1.411338, 3.235411, 13.271765], [3.567745, 5.594658, 13.289453], [0.725267, 7.270086, 12.305112], [-2.85926, 4.898362, 12.316204], [2.853358, 6.624083, 11.228876], [-0.697383, 4.253397, 11.197022], [0.685282, 6.007689, 10.182405], [-2.829851, 3.637474, 10.20226], [2.874301, 5.340763, 9.072109], [-0.726689, 3.015116, 9.044325], [-3.527246, 4.645504, 8.072865], [1.407087, 7.072926, 8.042552], [-1.42893, 4.085896, 6.912382], [-0.643416, 1.74824, 6.85314], [1.416483, 7.03715, 5.740967], [0.735026, 4.681321, 5.747572]]}}, {"cell": "clean (10-13) twin boundary", "dft_version": "0.2.0", "k_mesh": [5, 4, 2], "energy_eV": -492624.10364061885, "stress_GPa": [[1.2645, -0.041, 0.0491], [-0.041, -0.2056, 0.6245], [0.0491, 0.6245, -1.3736]], "total_site_moment_bohr_magnetons": 182.85, "start_made_by": "relaxation in the learned potential PET-OMat", "start_angstrom": {"symbols": ["Co", "Co", "Co", "Co", "Co", "Co", "Co", "Co", "Co", "Co", "Co", "Co", "Co", "Co", "Co", "Co", "Co", "Co", "Co", "Co", "Co", "Co", "Co", "Co", "Co", "Co", "Co", "Co", "Co", "Co", "Co", "Co", "Co", "Co", "Co", "Co", "Co", "Co", "Co", "Co", "Co", "Co", "Co", "Co", "Co", "Co", "Co", "Co", "Co", "Co", "Co", "Co", "Co", "Co", "Co", "Co", "Co", "Co", "Co", "Co", "Co", "Co", "Co", "Co", "Co", "Co", "Co", "Co", "Co", "Co", "Co", "Co", "Co", "Co", "Co", "Co", "Co", "Co", "Co", "Co", "Co", "Co", "Co", "Co", "Co", "Co", "Co", "Co", "Co", "Co", "Co", "Co", "Co", "Co", "Co", "Co"], "cell": [[7.4136, -0.0, -0.0], [-1.2356, 7.573413, -0.0], [-1.215007, 3.408036, 18.323157]], "positions": [[-0.071308, 6.622977, 14.481164], [2.400143, 10.134631, 14.23582], [1.165683, 8.470798, 15.61734], [-0.070311, 4.372035, 15.399248], [2.402095, 10.296046, 16.721732], [1.16606, 6.199172, 16.549107], [-0.068477, 4.54036, 17.865821], [-0.068237, 8.03134, 17.679883], [2.383431, 2.960263, 0.669732], [2.383671, 6.451243, 0.483794], [1.149134, 4.792431, 1.800508], [-0.086902, 0.695556, 1.627882], [2.385504, 6.619567, 2.950367], [1.149511, 2.520805, 2.732275], [-0.084949, 0.856972, 4.113794], [2.386501, 4.368625, 3.86845], [3.635179, 8.303129, 13.210129], [1.162331, 4.779273, 13.293184], [-0.075213, 2.949952, 12.064503], [-0.074289, 6.498415, 12.054003], [1.15883, 4.775444, 10.830948], [1.159183, 8.288173, 10.879035], [2.392717, 6.615387, 9.615849], [1.15929, 2.550564, 9.904503], [1.155904, 8.441039, 8.445111], [-0.077523, 4.376215, 8.733765], [1.156011, 2.70343, 7.470579], [1.156364, 6.216159, 7.518666], [2.389483, 4.493188, 6.295611], [2.390407, 8.041651, 6.285111], [1.152863, 6.21233, 5.05643], [1.151215, 2.688474, 5.139485], [2.399892, 6.622977, 14.481164], [4.871343, 10.134631, 14.23582], [3.636883, 8.470798, 15.61734], [2.400889, 4.372035, 15.399248], [4.873295, 10.296046, 16.721732], [3.63726, 6.199172, 16.549107], [2.402723, 4.54036, 17.865821], [2.402963, 8.03134, 17.679883], [4.854631, 2.960263, 0.669732], [4.854871, 6.451243, 0.483794], [3.620334, 4.792431, 1.800508], [2.384298, 0.695556, 1.627882], [4.856704, 6.619567, 2.950367], [3.620711, 2.520805, 2.732275], [2.386251, 0.856972, 4.113794], [4.857701, 4.368625, 3.86845], [-1.307221, 8.303129, 13.210129], [3.633531, 4.779273, 13.293184], [2.395987, 2.949952, 12.064503], [2.396911, 6.498415, 12.054003], [3.63003, 4.775444, 10.830948], [3.630383, 8.288173, 10.879035], [4.863917, 6.615387, 9.615849], [3.63049, 2.550564, 9.904503], [3.627104, 8.441039, 8.445111], [2.393677, 4.376215, 8.733765], [3.627211, 2.70343, 7.470579], [3.627564, 6.216159, 7.518666], [4.860683, 4.493188, 6.295611], [4.861607, 8.041651, 6.285111], [3.624063, 6.21233, 5.05643], [3.622415, 2.688474, 5.139485], [4.871092, 6.622977, 14.481164], [-0.071057, 10.134631, 14.23582], [-1.305517, 8.470798, 15.61734], [4.872089, 4.372035, 15.399248], [-0.069105, 10.296046, 16.721732], [-1.30514, 6.199172, 16.549107], [4.873923, 4.54036, 17.865821], [4.874163, 8.03134, 17.679883], [-0.087769, 2.960263, 0.669732], [-0.087529, 6.451243, 0.483794], [6.091534, 4.792431, 1.800508], [4.855498, 0.695556, 1.627882], [-0.085696, 6.619567, 2.950367], [6.091911, 2.520805, 2.732275], [4.857451, 0.856972, 4.113794], [-0.084699, 4.368625, 3.86845], [1.163979, 8.303129, 13.210129], [6.104731, 4.779273, 13.293184], [4.867187, 2.949952, 12.064503], [4.868111, 6.498415, 12.054003], [6.10123, 4.775444, 10.830948], [-1.312017, 8.288173, 10.879035], [-0.078483, 6.615387, 9.615849], [6.10169, 2.550564, 9.904503], [-1.315296, 8.441039, 8.445111], [4.864877, 4.376215, 8.733765], [6.098411, 2.70343, 7.470579], [6.098764, 6.216159, 7.518666], [-0.081717, 4.493188, 6.295611], [-0.080793, 8.041651, 6.285111], [6.095263, 6.21233, 5.05643], [6.093615, 2.688474, 5.139485]]}, "relaxed_by_dft_angstrom": {"symbols": ["Co", "Co", "Co", "Co", "Co", "Co", "Co", "Co", "Co", "Co", "Co", "Co", "Co", "Co", "Co", "Co", "Co", "Co", "Co", "Co", "Co", "Co", "Co", "Co", "Co", "Co", "Co", "Co", "Co", "Co", "Co", "Co", "Co", "Co", "Co", "Co", "Co", "Co", "Co", "Co", "Co", "Co", "Co", "Co", "Co", "Co", "Co", "Co", "Co", "Co", "Co", "Co", "Co", "Co", "Co", "Co", "Co", "Co", "Co", "Co", "Co", "Co", "Co", "Co", "Co", "Co", "Co", "Co", "Co", "Co", "Co", "Co", "Co", "Co", "Co", "Co", "Co", "Co", "Co", "Co", "Co", "Co", "Co", "Co", "Co", "Co", "Co", "Co", "Co", "Co", "Co", "Co", "Co", "Co", "Co", "Co"], "cell": [[7.4136, 0.0, 0.0], [-1.2356, 7.573413, 0.0], [-1.215007, 3.408036, 18.323157]], "positions": [[-0.06932, 6.64885, 14.47396], [2.400984, 10.188951, 14.239893], [1.166637, 8.493924, 15.610114], [-0.069882, 4.396785, 15.414468], [2.402877, 10.306472, 16.720107], [1.166482, 6.215333, 16.553379], [-0.067511, 4.54457, 17.866509], [-0.068581, 8.035026, 17.674411], [2.383775, 2.956576, 0.675203], [2.382705, 6.447033, 0.483105], [1.148712, 4.776269, 1.796236], [-0.087683, 0.68513, 1.629508], [2.385076, 6.594818, 2.935146], [1.148557, 2.497679, 2.739501], [-0.08579, 0.802652, 4.109722], [2.384514, 4.342753, 3.875654], [3.637808, 8.35349, 13.205769], [1.164238, 4.825351, 13.292336], [-0.073833, 2.960245, 12.063854], [-0.073758, 6.544958, 12.053278], [1.159217, 4.806254, 10.841246], [1.15712, 8.32475, 10.874947], [2.392562, 6.612077, 9.636264], [1.158405, 2.586865, 9.895426], [1.156789, 8.404738, 8.454189], [-0.077368, 4.379525, 8.713351], [1.158074, 2.666853, 7.474667], [1.155977, 6.185349, 7.508368], [2.388952, 4.446644, 6.296336], [2.389027, 8.031358, 6.285761], [1.150956, 6.166251, 5.057279], [1.148586, 2.638112, 5.143846], [2.40188, 6.64885, 14.47396], [4.872184, 10.188951, 14.239893], [3.637837, 8.493924, 15.610114], [2.401318, 4.396785, 15.414468], [4.874077, 10.306472, 16.720107], [3.637682, 6.215333, 16.553379], [2.403689, 4.54457, 17.866509], [2.402619, 8.035026, 17.674411], [4.854975, 2.956576, 0.675203], [4.853905, 6.447033, 0.483105], [3.619912, 4.776269, 1.796236], [2.383517, 0.68513, 1.629508], [4.856276, 6.594818, 2.935146], [3.619757, 2.497679, 2.739501], [2.38541, 0.802652, 4.109722], [4.855714, 4.342753, 3.875654], [-1.304592, 8.35349, 13.205769], [3.635438, 4.825351, 13.292336], [2.397367, 2.960245, 12.063854], [2.397442, 6.544958, 12.053278], [3.630417, 4.806254, 10.841246], [3.62832, 8.32475, 10.874947], [4.863762, 6.612077, 9.636264], [3.629605, 2.586865, 9.895426], [3.627989, 8.404738, 8.454189], [2.393832, 4.379525, 8.713351], [3.629274, 2.666853, 7.474667], [3.627177, 6.185349, 7.508368], [4.860152, 4.446644, 6.296336], [4.860227, 8.031358, 6.285761], [3.622156, 6.166251, 5.057279], [3.619786, 2.638112, 5.143846], [4.87308, 6.64885, 14.47396], [-0.070216, 10.188951, 14.239893], [-1.304563, 8.493924, 15.610114], [4.872518, 4.396785, 15.414468], [-0.068323, 10.306472, 16.720107], [-1.304718, 6.215333, 16.553379], [4.874889, 4.54457, 17.866509], [4.873819, 8.035026, 17.674411], [-0.087425, 2.956576, 0.675203], [-0.088495, 6.447033, 0.483105], [6.091112, 4.776269, 1.796236], [4.854717, 0.68513, 1.629508], [-0.086124, 6.594818, 2.935146], [6.090957, 2.497679, 2.739501], [4.85661, 0.802652, 4.109722], [-0.086686, 4.342753, 3.875654], [1.166608, 8.35349, 13.205769], [6.106638, 4.825351, 13.292336], [4.868567, 2.960245, 12.063854], [4.868642, 6.544958, 12.053278], [6.101617, 4.806254, 10.841246], [-1.31408, 8.32475, 10.874947], [-0.078638, 6.612077, 9.636264], [6.100805, 2.586865, 9.895426], [-1.314411, 8.404738, 8.454189], [4.865032, 4.379525, 8.713351], [6.100474, 2.666853, 7.474667], [6.098377, 6.185349, 7.508368], [-0.082248, 4.446644, 6.296336], [-0.082173, 8.031358, 6.285761], [6.093356, 6.166251, 5.057279], [6.090986, 2.638112, 5.143846]]}}, {"cell": "(10-13) twin boundary with one As", "site": "in place of one Co, 0.0 Å from site 4, with like sites only 2.47 Å apart, 12 neighbours at 2.52–2.60 Å and the next at 3.53", "energy_from_the_grain_eV": -0.192, "dft_version": "0.2.0", "k_mesh": [5, 4, 2], "energy_eV": -492357.1677477153, "stress_GPa": [[0.1703, -0.0136, 0.0347], [-0.0136, -0.749, 0.6589], [0.0347, 0.6589, -2.5779]], "total_site_moment_bohr_magnetons": 180.44, "start_made_by": "relaxation in the learned potential PET-OMat", "start_angstrom": {"symbols": ["Co", "Co", "Co", "Co", "Co", "Co", "Co", "Co", "Co", "Co", "Co", "Co", "Co", "Co", "Co", "Co", "Co", "Co", "Co", "Co", "Co", "Co", "Co", "Co", "Co", "Co", "Co", "Co", "Co", "As", "Co", "Co", "Co", "Co", "Co", "Co", "Co", "Co", "Co", "Co", "Co", "Co", "Co", "Co", "Co", "Co", "Co", "Co", "Co", "Co", "Co", "Co", "Co", "Co", "Co", "Co", "Co", "Co", "Co", "Co", "Co", "Co", "Co", "Co", "Co", "Co", "Co", "Co", "Co", "Co", "Co", "Co", "Co", "Co", "Co", "Co", "Co", "Co", "Co", "Co", "Co", "Co", "Co", "Co", "Co", "Co", "Co", "Co", "Co", "Co", "Co", "Co", "Co", "Co", "Co", "Co"], "cell": [[7.4136, 0.0, 0.0], [-1.2356, 7.573413, 0.0], [-1.215007, 3.408036, 18.323157]], "positions": [[-0.065138, 6.653715, 14.481061], [2.404503, 10.193276, 14.247795], [1.168887, 8.498834, 15.616693], [-0.067268, 4.401139, 15.420213], [2.404887, 10.311259, 16.723506], [1.169304, 6.219359, 16.556931], [-0.066137, 4.54823, 17.868238], [-0.066687, 8.038889, 17.676473], [2.383971, 2.961431, 0.674258], [2.383619, 6.45113, 0.483019], [1.14898, 4.780516, 1.795108], [-0.087016, 0.689507, 1.628366], [2.385226, 6.590859, 2.928905], [1.145045, 2.502808, 2.73731], [-0.08582, 0.80071, 4.109139], [2.384752, 4.336524, 3.875596], [3.64434, 8.358417, 13.216906], [1.166387, 4.829901, 13.301256], [-0.072786, 2.964638, 12.073341], [-0.07304, 6.548345, 12.063815], [1.159952, 4.811045, 10.852645], [1.15297, 8.329104, 10.889459], [2.391347, 6.60981, 9.6529], [1.154097, 2.590913, 9.904614], [1.143644, 8.428605, 8.505618], [-0.07552, 4.393869, 8.720965], [1.145621, 2.678515, 7.483174], [1.139471, 6.162503, 7.539349], [2.384228, 4.444404, 6.30119], [2.391455, 8.017119, 6.288162], [1.134095, 6.141341, 5.034069], [1.131779, 2.648603, 5.143377], [2.406205, 6.653641, 14.481533], [4.875707, 10.193417, 14.246664], [3.640267, 8.498441, 15.616146], [2.403978, 4.401169, 15.419758], [4.876027, 10.310553, 16.723117], [3.641164, 6.219039, 16.556734], [2.405639, 4.549753, 17.867165], [2.404847, 8.03866, 17.676718], [4.856862, 2.96099, 0.67342], [4.856081, 6.450363, 0.482431], [3.620375, 4.78136, 1.793769], [2.383881, 0.688088, 1.626884], [4.860021, 6.595881, 2.928614], [3.62224, 2.50447, 2.731883], [2.370143, 0.822958, 4.064651], [4.852823, 4.349428, 3.881897], [-1.297901, 8.358442, 13.213469], [3.637978, 4.829708, 13.301248], [2.397572, 2.966095, 12.07417], [2.398112, 6.549497, 12.064295], [3.631307, 4.81367, 10.853848], [3.62447, 8.327395, 10.888654], [4.866327, 6.615986, 9.651936], [3.630339, 2.594296, 9.914691], [3.642504, 8.426436, 8.504208], [2.394052, 4.376345, 8.724975], [3.630859, 2.697017, 7.504551], [3.644182, 6.158863, 7.538605], [4.866913, 4.444552, 6.300699], [4.904024, 8.035652, 6.289708], [3.638566, 6.139281, 5.036835], [3.617956, 2.662376, 5.129817], [4.877666, 6.654078, 14.481065], [-0.066856, 10.193624, 14.247165], [-1.302096, 8.498828, 15.615192], [4.875559, 4.401431, 15.419364], [-0.066313, 10.311149, 16.723738], [-1.301475, 6.219548, 16.556472], [4.877412, 4.548361, 17.86759], [4.87606, 8.03852, 17.67614], [-0.08649, 2.960907, 0.673777], [-0.088278, 6.449425, 0.482616], [6.090351, 4.776827, 1.796935], [4.856583, 0.687131, 1.627356], [-0.090227, 6.598473, 2.926924], [6.093881, 2.498187, 2.736159], [4.871462, 0.820979, 4.066726], [-0.086146, 4.356454, 3.87652], [1.17284, 8.358092, 13.218103], [6.109468, 4.82947, 13.300727], [4.870615, 2.965577, 12.074283], [4.870907, 6.548645, 12.06419], [6.101673, 4.808423, 10.849714], [-1.318486, 8.329683, 10.885006], [-0.08332, 6.617555, 9.653192], [6.101763, 2.586672, 9.904863], [-1.313219, 8.404357, 8.462848], [4.864041, 4.389225, 8.718014], [6.11284, 2.67941, 7.485954], [6.097482, 6.186828, 7.517031], [-0.086648, 4.453305, 6.300564], [-0.122763, 8.034262, 6.287925], [6.091633, 6.166837, 5.05765], [6.10216, 2.649568, 5.139925]]}, "relaxed_by_dft_angstrom": {"symbols": ["Co", "Co", "Co", "Co", "Co", "Co", "Co", "Co", "Co", "Co", "Co", "Co", "Co", "Co", "Co", "Co", "Co", "Co", "Co", "Co", "Co", "Co", "Co", "Co", "Co", "Co", "Co", "Co", "Co", "As", "Co", "Co", "Co", "Co", "Co", "Co", "Co", "Co", "Co", "Co", "Co", "Co", "Co", "Co", "Co", "Co", "Co", "Co", "Co", "Co", "Co", "Co", "Co", "Co", "Co", "Co", "Co", "Co", "Co", "Co", "Co", "Co", "Co", "Co", "Co", "Co", "Co", "Co", "Co", "Co", "Co", "Co", "Co", "Co", "Co", "Co", "Co", "Co", "Co", "Co", "Co", "Co", "Co", "Co", "Co", "Co", "Co", "Co", "Co", "Co", "Co", "Co", "Co", "Co", "Co", "Co"], "cell": [[7.4136, 0.0, 0.0], [-1.2356, 7.573413, 0.0], [-1.215007, 3.408036, 18.323157]], "positions": [[-0.065435, 6.650586, 14.474081], [2.404999, 10.18614, 14.259804], [1.168466, 8.502307, 15.604344], [-0.068083, 4.397651, 15.42944], [2.40589, 10.313774, 16.712468], [1.168914, 6.211849, 16.565741], [-0.064396, 4.551315, 17.857519], [-0.066937, 8.033489, 17.684104], [2.383754, 2.969892, 0.656141], [2.38351, 6.445577, 0.485475], [1.150335, 4.784373, 1.783054], [-0.087879, 0.682451, 1.635954], [2.385767, 6.599593, 2.908356], [1.149838, 2.49368, 2.746763], [-0.08475, 0.818014, 4.081814], [2.391342, 4.330065, 3.886172], [3.644784, 8.345956, 13.22578], [1.166315, 4.817354, 13.291085], [-0.072692, 2.948376, 12.069274], [-0.073291, 6.533551, 12.063476], [1.157963, 4.795928, 10.862142], [1.151921, 8.317161, 10.888323], [2.390356, 6.615267, 9.664331], [1.155144, 2.580604, 9.892711], [1.142256, 8.445003, 8.517759], [-0.077553, 4.396434, 8.724927], [1.141293, 2.698573, 7.485028], [1.135502, 6.174867, 7.526466], [2.384553, 4.454905, 6.298606], [2.385863, 7.987011, 6.293396], [1.133255, 6.149586, 5.044065], [1.130456, 2.670068, 5.13639], [2.406409, 6.650493, 14.478454], [4.877255, 10.187589, 14.257113], [3.640825, 8.503903, 15.603802], [2.404127, 4.395543, 15.429576], [4.876942, 10.313654, 16.713393], [3.640419, 6.212273, 16.566479], [2.406339, 4.55506, 17.854729], [2.405514, 8.028489, 17.687925], [4.857629, 2.967639, 0.658503], [4.857474, 6.445329, 0.489335], [3.622677, 4.788159, 1.776335], [2.384781, 0.679777, 1.640692], [4.861897, 6.594332, 2.921178], [3.621267, 2.503106, 2.732644], [2.373404, 0.835845, 4.063244], [4.852176, 4.338664, 3.888246], [-1.297379, 8.346818, 13.22378], [3.63911, 4.81649, 13.289361], [2.394879, 2.951566, 12.080368], [2.396895, 6.53343, 12.072497], [3.630729, 4.803547, 10.868013], [3.623947, 8.31518, 10.889413], [4.864589, 6.607736, 9.652033], [3.62587, 2.598781, 9.922725], [3.641579, 8.440693, 8.51939], [2.396241, 4.377994, 8.713856], [3.629906, 2.699617, 7.508008], [3.64659, 6.177075, 7.521901], [4.868609, 4.464815, 6.298185], [4.909951, 8.052671, 6.292887], [3.641488, 6.152384, 5.049664], [3.623415, 2.670456, 5.130348], [4.877666, 6.64965, 14.476438], [-0.067194, 10.186886, 14.257449], [-1.302031, 8.500235, 15.605165], [4.875553, 4.396232, 15.430254], [-0.066429, 10.314696, 16.710435], [-1.301356, 6.210819, 16.570412], [4.876435, 4.553517, 17.854446], [4.87735, 8.032654, 17.683114], [-0.085148, 2.966431, 0.663708], [-0.086316, 6.443096, 0.491703], [6.091595, 4.78695, 1.779806], [4.858355, 0.677042, 1.642352], [-0.08989, 6.603557, 2.91634], [6.092158, 2.493813, 2.746814], [4.870008, 0.832771, 4.060654], [-0.085153, 4.355722, 3.872419], [1.173654, 8.347372, 13.224375], [6.11103, 4.817238, 13.289317], [4.873162, 2.947866, 12.080182], [4.871265, 6.536357, 12.068263], [6.099361, 4.799752, 10.861688], [-1.322647, 8.319054, 10.885861], [-0.085752, 6.616955, 9.654669], [6.095411, 2.580481, 9.89244], [-1.314437, 8.422192, 8.483694], [4.85983, 4.3843, 8.711058], [6.116605, 2.694315, 7.482922], [6.094962, 6.205127, 7.507798], [-0.088497, 4.477297, 6.29876], [-0.135382, 8.052636, 6.293164], [6.091535, 6.188165, 5.06949], [6.112028, 2.667286, 5.136016]]}}, {"cell": "(10-13) twin boundary with one As", "site": "in place of one Co, 0.0 Å from site 1, with like sites only 2.33 Å apart, 11 neighbours at 2.37–2.55 Å and the next at 3.41", "energy_from_the_grain_eV": -0.18, "dft_version": "0.2.0", "k_mesh": [5, 4, 2], "energy_eV": -492357.16933589004, "stress_GPa": [[0.5498, -0.002, 0.0351], [-0.002, -0.8304, 0.5397], [0.0351, 0.5397, -1.7409]], "total_site_moment_bohr_magnetons": 179.9, "start_made_by": "relaxation in the learned potential PET-OMat", "start_angstrom": {"symbols": ["Co", "Co", "Co", "Co", "Co", "Co", "Co", "Co", "Co", "Co", "Co", "Co", "Co", "Co", "Co", "Co", "Co", "Co", "Co", "Co", "Co", "Co", "Co", "Co", "Co", "Co", "Co", "Co", "Co", "Co", "Co", "Co", "Co", "Co", "Co", "Co", "Co", "Co", "Co", "Co", "Co", "Co", "Co", "Co", "Co", "Co", "Co", "Co", "Co", "Co", "Co", "Co", "Co", "Co", "Co", "Co", "Co", "Co", "Co", "Co", "Co", "Co", "Co", "Co", "Co", "Co", "Co", "Co", "Co", "Co", "Co", "Co", "Co", "Co", "Co", "Co", "Co", "Co", "Co", "Co", "Co", "Co", "Co", "Co", "Co", "Co", "Co", "Co", "Co", "Co", "As", "Co", "Co", "Co", "Co", "Co"], "cell": [[7.4136, 0.0, 0.0], [-1.2356, 7.573413, 0.0], [-1.215007, 3.408036, 18.323157]], "positions": [[-0.065793, 6.655868, 14.481023], [2.403236, 10.194423, 14.248702], [1.168624, 8.499335, 15.616392], [-0.067806, 4.402371, 15.421457], [2.404535, 10.311513, 16.725479], [1.169101, 6.219794, 16.558316], [-0.066226, 4.549062, 17.870769], [-0.066776, 8.038555, 17.677959], [2.38475, 2.960121, 0.677925], [2.383917, 6.450726, 0.485569], [1.149657, 4.779588, 1.796177], [-0.086492, 0.68841, 1.632214], [2.386104, 6.596622, 2.9348], [1.149675, 2.500028, 2.740443], [-0.084538, 0.804388, 4.113112], [2.383663, 4.345513, 3.873398], [3.643111, 8.359951, 13.214411], [1.166277, 4.8323, 13.302079], [-0.073008, 2.969225, 12.073883], [-0.071091, 6.550671, 12.061857], [1.160712, 4.811824, 10.851982], [1.154379, 8.32864, 10.884108], [2.396908, 6.622912, 9.641233], [1.165446, 2.591353, 9.910385], [1.158276, 8.39888, 8.462801], [-0.063083, 4.402325, 8.738954], [1.215642, 2.669692, 7.477872], [1.157811, 6.190671, 7.51333], [2.388528, 4.455358, 6.296433], [2.380279, 8.026225, 6.281734], [1.14991, 6.162968, 5.060497], [1.159091, 2.636854, 5.137406], [2.405329, 6.656042, 14.480883], [4.874873, 10.194812, 14.248152], [3.639669, 8.499641, 15.616718], [2.403633, 4.402749, 15.420997], [4.875546, 10.311349, 16.72558], [3.640132, 6.220103, 16.559165], [2.405716, 4.549012, 17.870665], [2.404426, 8.038752, 17.678208], [4.856467, 2.960388, 0.680028], [4.855016, 6.450702, 0.486591], [3.619723, 4.779228, 1.796778], [2.384803, 0.687564, 1.630201], [4.856171, 6.598083, 2.935558], [3.620268, 2.499986, 2.74079], [2.385263, 0.800088, 4.104428], [4.855813, 4.344552, 3.871543], [-1.299623, 8.359534, 13.214141], [3.637645, 4.83217, 13.301476], [2.398189, 2.970143, 12.07196], [2.397664, 6.549728, 12.061038], [3.629906, 4.816376, 10.84875], [3.62504, 8.328752, 10.886158], [4.861155, 6.619136, 9.639816], [3.621169, 2.592708, 9.910944], [3.604488, 8.39114, 8.466416], [2.393695, 4.397638, 8.726391], [3.574553, 2.67227, 7.478152], [3.624376, 6.187423, 7.514648], [4.83562, 4.471541, 6.276309], [4.860388, 7.982889, 6.257932], [3.621055, 6.163723, 5.060541], [3.607223, 2.637456, 5.137492], [4.876463, 6.65574, 14.481687], [-0.066942, 10.194492, 14.248252], [-1.302575, 8.499896, 15.616446], [4.87468, 4.402654, 15.421457], [-0.066659, 10.311486, 16.725321], [-1.302046, 6.220111, 16.559123], [4.87659, 4.549039, 17.871236], [4.875578, 8.038449, 17.678163], [-0.08723, 2.96046, 0.679955], [-0.087583, 6.450677, 0.485854], [6.091266, 4.779246, 1.795278], [4.855717, 0.688491, 1.632217], [-0.085912, 6.596245, 2.9348], [6.091566, 2.495592, 2.752677], [4.85557, 0.804496, 4.11215], [-0.086899, 4.342306, 3.870359], [1.171513, 8.360245, 13.212467], [6.108802, 4.832362, 13.302223], [4.868471, 2.970397, 12.073934], [4.869219, 6.551826, 12.062831], [6.102164, 4.818344, 10.849819], [-1.315404, 8.326675, 10.885188], [-0.082461, 6.618958, 9.637729], [6.100502, 2.595895, 9.958815], [-1.288595, 8.387919, 8.466649], [4.854021, 4.403202, 8.738127], [6.10257, 2.644276, 7.489457], [6.098764, 6.187811, 7.50938], [-0.057399, 4.469085, 6.275891], [-0.074637, 8.024483, 6.282635], [6.095227, 6.164948, 5.053647], [6.090198, 2.653331, 5.125355]]}, "relaxed_by_dft_angstrom": {"symbols": ["Co", "Co", "Co", "Co", "Co", "Co", "Co", "Co", "Co", "Co", "Co", "Co", "Co", "Co", "Co", "Co", "Co", "Co", "Co", "Co", "Co", "Co", "Co", "Co", "Co", "Co", "Co", "Co", "Co", "Co", "Co", "Co", "Co", "Co", "Co", "Co", "Co", "Co", "Co", "Co", "Co", "Co", "Co", "Co", "Co", "Co", "Co", "Co", "Co", "Co", "Co", "Co", "Co", "Co", "Co", "Co", "Co", "Co", "Co", "Co", "Co", "Co", "Co", "Co", "Co", "Co", "Co", "Co", "Co", "Co", "Co", "Co", "Co", "Co", "Co", "Co", "Co", "Co", "Co", "Co", "Co", "Co", "Co", "Co", "Co", "Co", "Co", "Co", "Co", "Co", "As", "Co", "Co", "Co", "Co", "Co"], "cell": [[7.4136, 0.0, 0.0], [-1.2356, 7.573413, 0.0], [-1.215007, 3.408036, 18.323157]], "positions": [[-0.065626, 6.650485, 14.479579], [2.404566, 10.190402, 14.247592], [1.168383, 8.496382, 15.615126], [-0.067273, 4.39853, 15.424082], [2.405061, 10.309936, 16.721692], [1.168396, 6.218239, 16.559098], [-0.066135, 4.547937, 17.868459], [-0.066802, 8.036215, 17.680004], [2.384846, 2.959438, 0.675559], [2.384248, 6.451146, 0.487266], [1.151731, 4.782905, 1.789232], [-0.085735, 0.688587, 1.633597], [2.387966, 6.60184, 2.930302], [1.150137, 2.504218, 2.739748], [-0.083867, 0.820405, 4.108198], [2.384584, 4.353193, 3.872272], [3.64241, 8.350991, 13.216596], [1.167884, 4.823285, 13.301016], [-0.073578, 2.961019, 12.063686], [-0.069747, 6.545889, 12.061005], [1.163243, 4.800645, 10.851949], [1.15097, 8.3206, 10.881261], [2.39505, 6.622029, 9.638441], [1.166284, 2.584735, 9.912707], [1.158925, 8.39852, 8.459518], [-0.070016, 4.407615, 8.75647], [1.214961, 2.673705, 7.475547], [1.157404, 6.198584, 7.511777], [2.389328, 4.473464, 6.29099], [2.374282, 8.031391, 6.280872], [1.149059, 6.166851, 5.05874], [1.168239, 2.64673, 5.138637], [2.405516, 6.649458, 14.479347], [4.875222, 10.190643, 14.247474], [3.639654, 8.495913, 15.615436], [2.403702, 4.398963, 15.424118], [4.875422, 10.310453, 16.722213], [3.640182, 6.217224, 16.560029], [2.405011, 4.549268, 17.868147], [2.404625, 8.037038, 17.679103], [4.856086, 2.963733, 0.673963], [4.855069, 6.449448, 0.492372], [3.619051, 4.783425, 1.789711], [2.38413, 0.689353, 1.632542], [4.856839, 6.60158, 2.940113], [3.62053, 2.504444, 2.738823], [2.385082, 0.804396, 4.106054], [4.856225, 4.348241, 3.873496], [-1.296975, 8.350921, 13.217545], [3.636687, 4.824841, 13.299484], [2.398673, 2.963337, 12.073094], [2.397021, 6.54493, 12.060634], [3.625805, 4.807328, 10.847981], [3.624214, 8.318702, 10.885847], [4.858827, 6.598046, 9.633594], [3.618541, 2.585516, 9.91368], [3.601752, 8.39577, 8.467909], [2.392596, 4.397879, 8.724537], [3.576302, 2.678294, 7.475985], [3.625635, 6.201728, 7.518053], [4.832416, 4.473672, 6.282853], [4.860639, 7.981084, 6.265914], [3.622874, 6.179924, 5.065377], [3.599583, 2.648216, 5.136783], [4.876422, 6.651242, 14.481662], [-0.067533, 10.189448, 14.248383], [-1.303125, 8.496188, 15.616226], [4.874034, 4.39884, 15.424565], [-0.066419, 10.310529, 16.721952], [-1.30203, 6.21809, 16.560498], [4.87697, 4.547741, 17.869366], [4.875624, 8.038429, 17.678125], [-0.086846, 2.962277, 0.675057], [-0.087294, 6.448512, 0.489838], [6.091185, 4.782075, 1.79471], [4.855287, 0.69138, 1.630147], [-0.087109, 6.598594, 2.935843], [6.091322, 2.49319, 2.750672], [4.855054, 0.819086, 4.107004], [-0.087342, 4.34389, 3.872319], [1.172865, 8.352146, 13.213305], [6.109758, 4.827137, 13.304552], [4.869193, 2.962246, 12.063132], [4.868064, 6.546636, 12.065982], [6.100846, 4.813238, 10.862837], [-1.315594, 8.320895, 10.891298], [-0.078203, 6.605434, 9.624274], [6.100335, 2.592395, 9.966728], [-1.285727, 8.394188, 8.47449], [4.858415, 4.403976, 8.753884], [6.103559, 2.648045, 7.478068], [6.097547, 6.208404, 7.51689], [-0.057011, 4.471235, 6.282845], [-0.066929, 8.027303, 6.283181], [6.093691, 6.175493, 5.063252], [6.089624, 2.673023, 5.105955]]}}, {"cell": "(10-13) twin boundary with one As", "site": "in place of one Co, 0.0 Å from site 2, with like sites only 2.47 Å apart, 12 neighbours at 2.44–2.66 Å and the next at 3.45", "energy_from_the_grain_eV": 0.013, "dft_version": "0.2.0", "k_mesh": [5, 4, 2], "energy_eV": -492356.9735162289, "stress_GPa": [[0.4987, -0.0153, 0.0361], [-0.0153, -0.8559, 0.5648], [0.0361, 0.5648, -2.0344]], "total_site_moment_bohr_magnetons": 180.09, "start_made_by": "relaxation in the learned potential PET-OMat", "start_angstrom": {"symbols": ["Co", "Co", "Co", "Co", "Co", "Co", "Co", "Co", "Co", "Co", "Co", "Co", "Co", "Co", "Co", "Co", "Co", "Co", "Co", "Co", "Co", "Co", "Co", "Co", "Co", "Co", "Co", "Co", "Co", "Co", "Co", "Co", "Co", "Co", "Co", "Co", "Co", "Co", "Co", "Co", "Co", "Co", "Co", "Co", "Co", "Co", "Co", "Co", "Co", "Co", "Co", "Co", "Co", "Co", "Co", "Co", "As", "Co", "Co", "Co", "Co", "Co", "Co", "Co", "Co", "Co", "Co", "Co", "Co", "Co", "Co", "Co", "Co", "Co", "Co", "Co", "Co", "Co", "Co", "Co", "Co", "Co", "Co", "Co", "Co", "Co", "Co", "Co", "Co", "Co", "Co", "Co", "Co", "Co", "Co", "Co"], "cell": [[7.4136, 0.0, 0.0], [-1.2356, 7.573413, 0.0], [-1.215007, 3.408036, 18.323157]], "positions": [[-0.065387, 6.659784, 14.483846], [2.403256, 10.198362, 14.252466], [1.168865, 8.502205, 15.619466], [-0.067226, 4.405215, 15.42283], [2.404454, 10.313354, 16.726934], [1.169021, 6.221515, 16.559629], [-0.065956, 4.548663, 17.870963], [-0.066817, 8.038495, 17.67954], [2.38447, 2.95854, 0.678529], [2.383468, 6.448157, 0.486252], [1.148778, 4.775324, 1.798531], [-0.086818, 0.684758, 1.629156], [2.384851, 6.591501, 2.934523], [1.149352, 2.496639, 2.739602], [-0.084594, 0.794899, 4.105327], [2.382469, 4.337207, 3.877686], [3.642704, 8.369172, 13.204028], [1.166572, 4.836355, 13.302452], [-0.072366, 2.9733, 12.079881], [-0.071099, 6.555546, 12.065839], [1.16521, 4.823944, 10.846742], [1.144401, 8.335215, 10.890643], [2.372413, 6.601211, 9.657509], [1.158774, 2.602811, 9.907492], [1.110467, 8.404124, 8.456514], [-0.072782, 4.38729, 8.720602], [1.160734, 2.674249, 7.476838], [1.146488, 6.176726, 7.505689], [2.395088, 4.435663, 6.302249], [2.356657, 8.015458, 6.223197], [1.148871, 6.155908, 5.050331], [1.145247, 2.628807, 5.14542], [2.405899, 6.662281, 14.483996], [4.875535, 10.198339, 14.252241], [3.639653, 8.501974, 15.61949], [2.402986, 4.406198, 15.422643], [4.875507, 10.312913, 16.726961], [3.640043, 6.22195, 16.559813], [2.405132, 4.548891, 17.870793], [2.404254, 8.038795, 17.679713], [4.855427, 2.958815, 0.679101], [4.854925, 6.448056, 0.486241], [3.619482, 4.775849, 1.799612], [2.384281, 0.684484, 1.629095], [4.856204, 6.591856, 2.934426], [3.619272, 2.495675, 2.739601], [2.382614, 0.795597, 4.104912], [4.855333, 4.338162, 3.874523], [-1.298358, 8.365106, 13.217234], [3.637227, 4.839423, 13.306965], [2.397945, 2.977211, 12.077108], [2.39828, 6.557134, 12.068137], [3.629999, 4.824362, 10.854322], [3.626888, 8.346321, 10.907993], [4.884183, 6.601059, 9.65882], [3.61576, 2.627724, 9.945606], [3.628688, 8.393125, 8.424392], [2.39191, 4.386326, 8.720911], [3.60839, 2.689135, 7.480345], [3.628093, 6.153163, 7.491111], [4.859581, 4.439226, 6.297432], [4.88986, 8.015684, 6.224959], [3.62109, 6.159925, 5.054486], [3.618422, 2.633016, 5.143696], [4.875749, 6.66265, 14.484994], [-0.067067, 10.198201, 14.252137], [-1.302678, 8.502474, 15.619504], [4.875179, 4.406297, 15.422989], [-0.06668, 10.312812, 16.727331], [-1.301934, 6.22137, 16.559655], [4.876479, 4.548987, 17.870934], [4.875458, 8.03837, 17.679497], [-0.086614, 2.958595, 0.678554], [-0.087659, 6.448241, 0.48611], [6.091243, 4.775245, 1.798567], [4.855569, 0.684179, 1.628436], [-0.086391, 6.589732, 2.933508], [6.09187, 2.495904, 2.739763], [4.855922, 0.800468, 4.097748], [-0.086617, 4.334037, 3.875436], [1.171048, 8.365896, 13.216673], [6.10999, 4.838731, 13.304995], [4.87034, 2.983388, 12.089361], [4.869768, 6.557812, 12.070476], [6.09849, 4.830596, 10.848493], [-1.305442, 8.334839, 10.890994], [-0.077589, 6.613055, 9.645869], [6.11718, 2.628684, 9.947669], [-1.266434, 8.404622, 8.457595], [4.866636, 4.387696, 8.718671], [6.126053, 2.688264, 7.480492], [6.107986, 6.17714, 7.508747], [-0.088673, 4.432478, 6.300599], [-0.082966, 8.026553, 6.279727], [6.094753, 6.153912, 5.053679], [6.087711, 2.631576, 5.143697]]}, "relaxed_by_dft_angstrom": {"symbols": ["Co", "Co", "Co", "Co", "Co", "Co", "Co", "Co", "Co", "Co", "Co", "Co", "Co", "Co", "Co", "Co", "Co", "Co", "Co", "Co", "Co", "Co", "Co", "Co", "Co", "Co", "Co", "Co", "Co", "Co", "Co", "Co", "Co", "Co", "Co", "Co", "Co", "Co", "Co", "Co", "Co", "Co", "Co", "Co", "Co", "Co", "Co", "Co", "Co", "Co", "Co", "Co", "Co", "Co", "Co", "Co", "As", "Co", "Co", "Co", "Co", "Co", "Co", "Co", "Co", "Co", "Co", "Co", "Co", "Co", "Co", "Co", "Co", "Co", "Co", "Co", "Co", "Co", "Co", "Co", "Co", "Co", "Co", "Co", "Co", "Co", "Co", "Co", "Co", "Co", "Co", "Co", "Co", "Co", "Co", "Co"], "cell": [[7.4136, 0.0, 0.0], [-1.2356, 7.573413, 0.0], [-1.215007, 3.408036, 18.323157]], "positions": [[-0.065809, 6.650645, 14.485055], [2.404489, 10.188808, 14.249397], [1.168464, 8.493472, 15.620702], [-0.067365, 4.398377, 15.422871], [2.40455, 10.31015, 16.725173], [1.168078, 6.218746, 16.559072], [-0.066095, 4.547909, 17.86858], [-0.06679, 8.037648, 17.680248], [2.385194, 2.959717, 0.676708], [2.383609, 6.450442, 0.486117], [1.149073, 4.78027, 1.800287], [-0.085665, 0.69095, 1.630157], [2.384443, 6.603072, 2.931469], [1.149933, 2.509677, 2.734396], [-0.086112, 0.808416, 4.10532], [2.381363, 4.35135, 3.873376], [3.642671, 8.351509, 13.215216], [1.16732, 4.822875, 13.301404], [-0.068759, 2.959627, 12.07482], [-0.07134, 6.543599, 12.065803], [1.161646, 4.811258, 10.851331], [1.14196, 8.319855, 10.88916], [2.373547, 6.60129, 9.659624], [1.157612, 2.591737, 9.901638], [1.109172, 8.408977, 8.456657], [-0.075117, 4.384945, 8.720818], [1.16142, 2.692485, 7.467998], [1.146333, 6.179682, 7.503792], [2.395261, 4.452299, 6.300884], [2.350996, 8.028402, 6.231706], [1.15, 6.173028, 5.052223], [1.145483, 2.643933, 5.134622], [2.403551, 6.650203, 14.486082], [4.873487, 10.189134, 14.250049], [3.639118, 8.492257, 15.62282], [2.401939, 4.39824, 15.424413], [4.875762, 10.309355, 16.725545], [3.639387, 6.216957, 16.562157], [2.404607, 4.54701, 17.870002], [2.404382, 8.039614, 17.679668], [4.855418, 2.959413, 0.679658], [4.855294, 6.450688, 0.486819], [3.619995, 4.781496, 1.799561], [2.383518, 0.690893, 1.629916], [4.857443, 6.602678, 2.930652], [3.620133, 2.504615, 2.739685], [2.385487, 0.809602, 4.104546], [4.857407, 4.355341, 3.872376], [-1.301333, 8.351298, 13.220896], [3.636259, 4.823427, 13.310361], [2.393003, 2.961364, 12.072364], [2.400083, 6.540954, 12.068304], [3.629102, 4.79738, 10.862277], [3.627276, 8.331698, 10.923705], [4.883438, 6.60293, 9.662102], [3.620358, 2.609315, 9.944525], [3.62902, 8.400114, 8.431364], [2.395026, 4.388683, 8.724436], [3.605749, 2.693964, 7.477115], [3.627695, 6.159295, 7.473019], [4.858984, 4.454785, 6.302169], [4.89534, 8.025609, 6.233489], [3.62162, 6.174178, 5.04839], [3.621721, 2.652997, 5.132917], [4.877109, 6.650481, 14.488507], [-0.067277, 10.186984, 14.248721], [-1.303159, 8.492548, 15.621671], [4.874785, 4.399263, 15.423814], [-0.066905, 10.308922, 16.724878], [-1.302114, 6.218627, 16.560188], [4.876817, 4.548113, 17.869419], [4.874984, 8.039671, 17.679316], [-0.087212, 2.960372, 0.677636], [-0.087531, 6.450717, 0.485375], [6.092071, 4.780058, 1.798784], [4.855236, 0.691257, 1.624223], [-0.085617, 6.599486, 2.931119], [6.091974, 2.502635, 2.740356], [4.855779, 0.810711, 4.102861], [-0.085715, 4.348557, 3.870191], [1.173124, 8.351397, 13.219547], [6.110991, 4.827145, 13.305607], [4.871821, 2.974103, 12.104442], [4.867839, 6.542144, 12.072357], [6.101605, 4.814458, 10.849312], [-1.302394, 8.319007, 10.890061], [-0.078784, 6.602979, 9.645977], [6.110925, 2.616768, 9.948623], [-1.265319, 8.410317, 8.458505], [4.864255, 4.396255, 8.726564], [6.128385, 2.697089, 7.477451], [6.108761, 6.184207, 7.506153], [-0.085627, 4.445278, 6.292483], [-0.083259, 8.049672, 6.286868], [6.09287, 6.17141, 5.056856], [6.086499, 2.649706, 5.134418]]}}, {"cell": "clean Σ7(0001) twist boundary", "dft_version": "0.2.0", "k_mesh": [5, 5, 2], "energy_eV": -431046.17620130535, "stress_GPa": [[-1.3442, -0.006, 0.0108], [-0.006, -1.329, -0.0313], [0.0108, -0.0313, -3.2466]], "total_site_moment_bohr_magnetons": 160.09, "start_made_by": "relaxation in the learned potential PET-OMat", "start_angstrom": {"symbols": ["Co", "Co", "Co", "Co", "Co", "Co", "Co", "Co", "Co", "Co", "Co", "Co", "Co", "Co", "Co", "Co", "Co", "Co", "Co", "Co", "Co", "Co", "Co", "Co", "Co", "Co", "Co", "Co", "Co", "Co", "Co", "Co", "Co", "Co", "Co", "Co", "Co", "Co", "Co", "Co", "Co", "Co", "Co", "Co", "Co", "Co", "Co", "Co", "Co", "Co", "Co", "Co", "Co", "Co", "Co", "Co", "Co", "Co", "Co", "Co", "Co", "Co", "Co", "Co", "Co", "Co", "Co", "Co", "Co", "Co", "Co", "Co", "Co", "Co", "Co", "Co", "Co", "Co", "Co", "Co", "Co", "Co", "Co", "Co"], "cell": [[6.178, 2.140122, 0.0], [1.2356, 6.420366, 0.0], [1.2356, -3.56687, 24.167073]], "positions": [[3.109958, 3.232717, 21.205928], [8.099019, 4.728176, 19.216501], [3.102737, -1.06841, 21.168282], [1.842533, -1.735277, 19.167559], [4.30839, 1.082923, 21.205928], [3.066512, 0.329176, 19.167559], [5.570951, 3.195693, 21.205928], [4.329766, 2.503778, 19.193029], [5.565366, -1.063092, 21.180393], [5.607125, 4.547676, 19.216501], [6.792076, 1.072266, 21.168282], [5.461155, 0.375604, 19.216501], [8.036886, 3.227232, 21.168282], [6.844653, 2.497068, 19.167559], [0.62075, 0.366037, 1.018913], [8.038783, 4.641519, 23.182431], [1.853599, 2.504658, 1.017459], [1.856845, -1.771724, 23.183884], [3.093213, 4.64079, 1.018913], [3.09092, 0.359794, 23.183884], [4.332936, 6.784751, 1.018913], [4.329766, 2.503778, 23.198662], [4.329766, 2.503778, 1.002681], [4.326596, -1.777195, 23.182431], [5.568612, 4.647761, 1.017459], [5.56632, 0.366766, 23.182431], [6.802687, 6.77928, 1.017459], [6.805933, 2.502897, 23.183884], [0.560513, 0.27938, 4.984842], [5.549575, 1.774838, 2.995415], [1.814879, 2.510487, 5.033784], [0.622646, 1.780323, 3.033061], [3.198378, 4.631952, 4.984842], [1.867456, 3.935289, 3.033061], [3.052408, 0.459879, 4.984842], [3.094166, 6.070648, 3.02095], [4.329766, 2.503778, 5.008314], [3.088582, 1.811862, 2.995415], [5.593021, 4.678379, 5.033784], [4.351142, 3.924633, 2.995415], [6.816999, 6.742833, 5.033784], [5.556796, 6.075965, 3.033061], [1.35106, -1.677017, 15.078952], [6.196111, 0.234161, 17.068379], [4.862754, 3.838095, 15.116598], [3.460077, 3.582513, 17.117321], [7.140845, 2.893567, 15.078952], [5.698824, 2.717583, 17.117321], [3.261794, -0.125582, 15.078952], [1.858566, -0.349718, 17.091851], [6.800966, 5.357274, 15.104486], [4.126539, -1.165478, 17.068379], [2.90772, 2.2982, 15.116598], [7.609048, 4.162406, 17.068379], [5.218825, 1.375039, 15.116598], [3.830398, 1.211237, 17.117321], [2.564355, 4.742569, 11.098894], [6.095178, 0.264987, 13.102449], [4.855951, 3.824851, 11.100347], [3.448776, 3.620003, 13.100996], [7.151322, 2.913273, 11.098894], [5.736941, 2.708625, 13.100996], [3.273622, -0.144509, 11.098894], [1.858566, -0.349718, 13.086218], [6.800966, 5.357274, 11.115126], [5.38591, 5.152064, 13.102449], [2.922591, 2.298931, 11.100347], [1.508211, 2.094282, 13.102449], [5.210756, 1.387552, 11.100347], [3.803581, 1.182705, 13.100996], [2.463421, 4.773394, 7.132964], [7.308473, 6.684573, 9.122391], [4.829134, 3.796319, 7.084023], [3.440708, 3.632517, 9.084745], [1.050484, 0.84515, 7.132964], [5.751812, 2.709356, 9.084745], [4.532993, 6.173033, 7.132964], [1.858566, -0.349718, 9.096857], [6.800966, 5.357274, 7.109492], [5.397738, 5.133138, 9.122391], [2.960709, 2.289972, 7.084023], [1.518688, 2.113989, 9.122391], [5.199456, 1.425042, 7.084023], [3.796779, 1.169461, 9.084745]]}, "relaxed_by_dft_angstrom": {"symbols": ["Co", "Co", "Co", "Co", "Co", "Co", "Co", "Co", "Co", "Co", "Co", "Co", "Co", "Co", "Co", "Co", "Co", "Co", "Co", "Co", "Co", "Co", "Co", "Co", "Co", "Co", "Co", "Co", "Co", "Co", "Co", "Co", "Co", "Co", "Co", "Co", "Co", "Co", "Co", "Co", "Co", "Co", "Co", "Co", "Co", "Co", "Co", "Co", "Co", "Co", "Co", "Co", "Co", "Co", "Co", "Co", "Co", "Co", "Co", "Co", "Co", "Co", "Co", "Co", "Co", "Co", "Co", "Co", "Co", "Co", "Co", "Co", "Co", "Co", "Co", "Co", "Co", "Co", "Co", "Co", "Co", "Co", "Co", "Co"], "cell": [[6.178, 2.140122, 0.0], [1.2356, 6.420366, 0.0], [1.2356, -3.56687, 24.167073]], "positions": [[3.113488, 3.237392, 21.178122], [8.104955, 4.732617, 19.207993], [3.109112, -1.064983, 21.14821], [1.845696, -1.74068, 19.164713], [4.302576, 1.083643, 21.178122], [3.06961, 0.334617, 19.164713], [5.573234, 3.190298, 21.178122], [4.329766, 2.503778, 19.206269], [5.565366, -1.063092, 21.175832], [5.608003, 4.540315, 19.207993], [6.791856, 1.065032, 21.14821], [5.454341, 0.378523, 19.207993], [8.030731, 3.231041, 21.14821], [6.838393, 2.497031, 19.164713], [0.619379, 0.366729, 1.002921], [8.040153, 4.640826, 23.198422], [1.853692, 2.502887, 0.995248], [1.855358, -1.77269, 23.206095], [3.093298, 4.639257, 1.002921], [3.0925, 0.358989, 23.206095], [4.334221, 6.785591, 1.002921], [4.329766, 2.503778, 23.218346], [4.329766, 2.503778, 0.982997], [4.325311, -1.778036, 23.198422], [5.567032, 4.648567, 0.995248], [5.566234, 0.368299, 23.198422], [6.804175, 6.780246, 0.995248], [6.805841, 2.504668, 23.206095], [0.554578, 0.274939, 4.99335], [5.546044, 1.770163, 3.023222], [1.821139, 2.510525, 5.03663], [0.628802, 1.776515, 3.053133], [3.205192, 4.629032, 4.99335], [1.867677, 3.942524, 3.053133], [3.051529, 0.467241, 4.99335], [3.094166, 6.070648, 3.025511], [4.329766, 2.503778, 4.995074], [3.086298, 1.817257, 3.023222], [5.589923, 4.672939, 5.03663], [4.356956, 3.923913, 3.023222], [6.813837, 6.748235, 5.03663], [5.55042, 6.072539, 3.053133], [1.356725, -1.678507, 15.106758], [6.203522, 0.234343, 17.076887], [4.869883, 3.839346, 15.13667], [3.459219, 3.588715, 17.120167], [7.136722, 2.889405, 15.106758], [5.704623, 2.715225, 17.120167], [3.260251, -0.119931, 15.106758], [1.858566, -0.349718, 17.078611], [6.800966, 5.357274, 15.109048], [4.122676, -1.15915, 17.076887], [2.903072, 2.303748, 15.13667], [7.6055, 4.155896, 17.076887], [5.216344, 1.368239, 15.13667], [3.825457, 1.207394, 17.120167], [2.563706, 4.741177, 11.114885], [6.095826, 0.266379, 13.086458], [4.854928, 3.8263, 11.122559], [3.44701, 3.619842, 13.078785], [7.15044, 2.914531, 11.114885], [5.737685, 2.710235, 13.078785], [3.275152, -0.144374, 11.114885], [1.858566, -0.349718, 13.066533], [6.800966, 5.357274, 11.13481], [5.384381, 5.15193, 13.086458], [2.921848, 2.29732, 11.122559], [1.509092, 2.093025, 13.086458], [5.212523, 1.387713, 11.122559], [3.804604, 1.181256, 13.078785], [2.45601, 4.773212, 7.124457], [7.302807, 6.686062, 9.094585], [4.834076, 3.800162, 7.081176], [3.443188, 3.639317, 9.064674], [1.054032, 0.851659, 7.124457], [5.756461, 2.703808, 9.064674], [4.536856, 6.166706, 7.124457], [1.858566, -0.349718, 9.092295], [6.800966, 5.357274, 7.122733], [5.399281, 5.127486, 9.094585], [2.95491, 2.292331, 7.081176], [1.52281, 2.118151, 9.094585], [5.200313, 1.418841, 7.081176], [3.78965, 1.168209, 9.064674]]}}, {"cell": "Σ7(0001) twist boundary with one As", "site": "in place of one Co, with the grains slid, 10 neighbours at 2.32–2.53 Å and the next at 3.33", "energy_from_the_grain_eV": -0.124, "dft_version": "0.2.0", "k_mesh": [5, 5, 2], "energy_eV": -430779.18326557754, "stress_GPa": [[-1.9358, -0.0031, 0.0055], [-0.0031, -1.9248, -0.0022], [0.0055, -0.0022, -3.9266]], "total_site_moment_bohr_magnetons": 157.16, "start_made_by": "relaxation in the learned potential PET-OMat", "start_angstrom": {"symbols": ["Co", "Co", "Co", "Co", "Co", "Co", "Co", "Co", "Co", "Co", "Co", "Co", "Co", "Co", "Co", "Co", "Co", "Co", "Co", "Co", "Co", "Co", "Co", "Co", "Co", "Co", "Co", "Co", "Co", "Co", "Co", "Co", "Co", "Co", "Co", "Co", "Co", "Co", "As", "Co", "Co", "Co", "Co", "Co", "Co", "Co", "Co", "Co", "Co", "Co", "Co", "Co", "Co", "Co", "Co", "Co", "Co", "Co", "Co", "Co", "Co", "Co", "Co", "Co", "Co", "Co", "Co", "Co", "Co", "Co", "Co", "Co", "Co", "Co", "Co", "Co", "Co", "Co", "Co", "Co", "Co", "Co", "Co", "Co"], "cell": [[6.178, 2.140122, 0.0], [1.2356, 6.420366, 0.0], [1.2356, -3.56687, 24.167073]], "positions": [[2.723438, 2.813771, 21.159647], [7.622921, 4.160762, 19.210612], [2.743669, -1.480212, 21.157187], [1.471745, -2.192439, 19.176703], [3.983947, 0.691861, 21.159647], [2.850858, -0.057026, 19.216276], [5.231838, 2.80642, 21.149453], [3.943552, 2.196901, 19.232361], [5.205851, -1.457792, 21.172701], [5.215512, 4.229677, 19.160666], [6.450013, 0.662933, 21.184536], [5.224233, -0.004436, 19.171039], [7.692474, 2.794323, 21.167381], [6.466809, 2.064734, 19.176703], [0.273565, -0.047661, 0.988141], [7.683597, 4.235342, 23.191315], [1.518808, 2.10115, 0.987504], [1.508548, -2.182773, 23.208929], [2.737708, 4.235738, 0.988141], [2.747684, -0.046631, 23.197534], [3.969678, 6.384423, 0.993723], [3.979966, 2.100541, 23.195007], [3.978791, 2.084491, 0.990031], [3.977748, -2.184168, 23.192568], [5.213053, 4.237844, 0.992074], [5.214762, -0.044338, 23.20271], [6.454826, 6.383042, 0.981922], [6.447724, 2.099834, 23.208929], [0.331617, -0.064512, 5.051548], [5.228623, 1.387481, 3.038958], [1.56922, 2.138221, 5.051977], [0.323395, 1.360672, 2.978522], [2.702984, 4.185984, 5.051548], [1.491833, 3.541768, 3.031224], [2.679255, -0.008735, 5.057642], [2.742132, 5.644306, 3.01571], [3.987205, 2.028545, 5.035893], [2.74115, 1.388938, 3.062203], [5.211538, 4.231595, 4.828607], [3.945836, 3.4935, 2.986256], [6.429012, 6.447563, 5.045883], [5.202261, 5.708866, 2.978522], [1.690513, -1.282329, 15.143863], [6.457645, 0.67035, 17.132263], [5.221764, 4.238291, 15.112272], [3.836348, 4.021552, 17.117774], [7.503226, 3.339535, 15.133487], [6.101138, 3.152633, 17.117774], [3.604788, 0.254545, 15.133487], [2.109604, 0.079579, 17.06077], [7.143302, 5.772618, 15.120616], [4.471895, -0.873263, 17.123439], [3.289969, 2.703709, 15.125754], [8.105532, 4.718048, 17.082519], [5.577668, 1.792171, 15.13613], [4.184667, 1.482772, 17.076854], [2.918102, 5.152014, 11.133777], [6.450881, 0.671561, 13.098913], [5.213611, 4.238488, 11.136666], [3.801057, 4.035289, 13.087214], [7.505961, 3.319349, 11.138875], [6.095863, 3.116778, 13.087214], [3.630289, 0.261394, 11.138875], [2.209, 0.058064, 13.095851], [7.156171, 5.767147, 11.13747], [5.744428, 5.560363, 13.093434], [3.271953, 2.70979, 11.145096], [1.863631, 2.507857, 13.099544], [5.570741, 1.790724, 11.139998], [4.159569, 1.582002, 13.093324], [2.898732, 5.213906, 7.12769], [7.680167, 7.092023, 9.088304], [5.219579, 4.240881, 7.14749], [3.803833, 4.046853, 9.085274], [1.341, 1.125934, 7.134109], [6.096518, 3.106046, 9.085274], [4.914618, 6.712023, 7.134109], [2.229576, 0.060212, 9.13452], [7.215026, 5.747724, 7.149439], [5.75222, 5.553817, 9.07754], [3.211891, 2.73558, 7.139773], [1.858445, 2.494384, 9.111273], [5.523582, 1.743101, 7.133354], [4.139269, 1.598943, 9.119007]]}, "relaxed_by_dft_angstrom": {"symbols": ["Co", "Co", "Co", "Co", "Co", "Co", "Co", "Co", "Co", "Co", "Co", "Co", "Co", "Co", "Co", "Co", "Co", "Co", "Co", "Co", "Co", "Co", "Co", "Co", "Co", "Co", "Co", "Co", "Co", "Co", "Co", "Co", "Co", "Co", "Co", "Co", "Co", "Co", "As", "Co", "Co", "Co", "Co", "Co", "Co", "Co", "Co", "Co", "Co", "Co", "Co", "Co", "Co", "Co", "Co", "Co", "Co", "Co", "Co", "Co", "Co", "Co", "Co", "Co", "Co", "Co", "Co", "Co", "Co", "Co", "Co", "Co", "Co", "Co", "Co", "Co", "Co", "Co", "Co", "Co", "Co", "Co", "Co", "Co"], "cell": [[6.178, 2.140122, 0.0], [1.2356, 6.420366, 0.0], [1.2356, -3.56687, 24.167073]], "positions": [[2.720993, 2.804715, 21.18299], [7.618406, 4.150015, 19.213268], [2.730745, -1.4893, 21.166078], [1.461359, -2.17967, 19.170033], [3.98582, 0.691108, 21.182524], [2.851893, -0.060005, 19.21275], [5.236835, 2.808602, 21.166129], [3.937634, 2.197858, 19.213256], [5.204435, -1.450341, 21.165635], [5.214465, 4.236268, 19.187531], [6.450266, 0.669973, 21.179553], [5.241677, -0.005901, 19.169584], [7.701412, 2.793036, 21.182171], [6.469453, 2.054357, 19.168878], [0.273755, -0.051784, 0.99331], [7.682781, 4.236772, 23.176366], [1.523076, 2.104937, 1.001691], [1.514153, -2.180543, 23.202097], [2.735447, 4.239393, 0.993078], [2.744277, -0.046136, 23.176085], [3.964201, 6.385904, 1.001683], [3.980292, 2.0988, 23.175964], [3.978421, 2.079274, 1.00186], [3.978639, -2.183746, 23.185935], [5.214851, 4.236584, 1.014157], [5.213949, -0.05087, 23.202029], [6.456457, 6.382298, 0.993372], [6.444047, 2.100702, 23.202103], [0.330491, -0.060062, 5.063183], [5.236125, 1.399355, 3.03521], [1.551199, 2.132113, 5.060867], [0.320562, 1.355784, 2.933985], [2.699151, 4.195374, 5.062082], [1.482878, 3.534095, 3.034846], [2.691335, -0.022629, 5.061783], [2.746068, 5.637017, 3.035484], [3.987351, 2.042851, 5.060631], [2.743324, 1.383087, 3.067185], [5.213583, 4.237247, 4.782652], [3.930126, 3.495374, 2.932337], [6.435946, 6.436309, 5.063043], [5.214353, 5.719916, 2.933387], [1.688517, -1.287334, 15.135766], [6.450681, 0.670583, 17.109811], [5.214607, 4.237446, 15.130631], [3.844886, 4.021166, 17.126044], [7.510913, 3.346349, 15.118524], [6.087255, 3.159116, 17.124817], [3.603861, 0.250857, 15.118843], [2.11082, 0.084725, 17.081008], [7.135847, 5.773779, 15.135874], [4.476848, -0.888708, 17.125228], [3.295223, 2.694877, 15.119756], [8.112652, 4.722224, 17.080557], [5.585059, 1.806075, 15.136008], [4.186295, 1.485625, 17.081352], [2.918726, 5.150124, 11.138636], [6.450159, 0.670632, 13.093616], [5.214772, 4.237349, 11.124899], [3.804115, 4.038599, 13.092363], [7.50771, 3.320537, 11.140665], [6.092059, 3.115232, 13.092354], [3.626707, 0.261124, 11.140802], [2.208302, 0.060068, 13.100596], [7.153454, 5.769021, 11.138279], [5.747568, 5.558167, 13.09205], [3.274248, 2.71007, 11.140296], [1.864907, 2.50913, 13.10022], [5.571875, 1.792387, 11.13829], [4.15727, 1.582416, 13.10059], [2.900432, 5.215487, 7.139833], [7.68577, 7.090573, 9.096626], [5.215117, 4.23719, 7.099464], [3.809097, 4.039656, 9.080667], [1.343334, 1.125474, 7.147061], [6.088146, 3.119031, 9.080965], [4.903279, 6.720403, 7.147328], [2.23175, 0.059804, 9.124733], [7.219995, 5.752415, 7.139056], [5.745746, 5.55326, 9.081176], [3.220775, 2.725357, 7.147284], [1.852251, 2.488518, 9.124806], [5.524395, 1.743207, 7.140225], [4.145496, 1.602821, 9.124464]]}}, {"cell": "Σ7(0001) twist boundary with one As", "site": "in place of one Co, 0.0 Å from site 6, with like sites only 2.42 Å apart, 12 neighbours at 2.49–2.52 Å and the next at 3.46", "energy_from_the_grain_eV": 0.106, "dft_version": "0.2.0", "k_mesh": [5, 5, 2], "energy_eV": -430778.95534276764, "stress_GPa": [[-2.1358, 0.0178, -0.0589], [0.0178, -2.1739, 0.0575], [-0.0589, 0.0575, -3.767]], "total_site_moment_bohr_magnetons": 157.42, "start_made_by": "relaxation in the learned potential PET-OMat", "start_angstrom": {"symbols": ["Co", "Co", "Co", "Co", "Co", "Co", "Co", "Co", "Co", "Co", "Co", "Co", "Co", "Co", "Co", "Co", "Co", "Co", "Co", "Co", "Co", "Co", "Co", "Co", "Co", "Co", "Co", "Co", "Co", "Co", "Co", "Co", "Co", "Co", "Co", "Co", "Co", "Co", "Co", "Co", "Co", "Co", "Co", "Co", "Co", "Co", "Co", "Co", "Co", "Co", "Co", "Co", "Co", "Co", "Co", "Co", "Co", "Co", "Co", "Co", "Co", "Co", "Co", "Co", "Co", "As", "Co", "Co", "Co", "Co", "Co", "Co", "Co", "Co", "Co", "Co", "Co", "Co", "Co", "Co", "Co", "Co", "Co", "Co"], "cell": [[6.178, 2.140122, 0.0], [1.2356, 6.420366, 0.0], [1.2356, -3.56687, 24.167073]], "positions": [[3.108816, 3.241012, 21.190129], [8.095496, 4.73792, 19.22646], [3.102851, -1.060375, 21.160685], [1.839627, -1.738709, 19.17906], [4.297476, 1.087061, 21.190099], [3.064117, 0.33913, 19.177078], [5.568599, 3.193328, 21.191658], [4.324647, 2.505356, 19.22236], [5.559055, -1.059062, 21.189121], [5.597485, 4.541258, 19.227885], [6.785949, 1.068074, 21.160297], [5.447321, 0.380113, 19.219941], [8.026403, 3.235098, 21.161812], [6.835362, 2.500429, 19.18328], [0.614765, 0.370913, 1.008963], [8.034651, 4.644477, 23.207937], [1.849289, 2.506853, 1.001399], [1.849922, -1.76931, 23.215452], [3.08912, 4.643404, 1.009114], [3.087476, 0.362557, 23.215813], [4.329643, 6.789785, 1.008643], [4.324087, 2.507078, 23.227623], [4.325484, 2.507824, 0.988705], [4.319582, -1.77463, 23.207736], [5.562947, 4.652685, 1.001331], [5.560772, 0.372124, 23.208121], [6.799829, 6.784131, 1.001389], [6.800824, 2.507988, 23.215662], [0.548939, 0.279067, 4.993961], [5.541524, 1.773184, 3.025718], [1.819299, 2.514409, 5.037528], [0.624816, 1.780315, 3.05687], [3.202749, 4.632392, 4.991218], [1.863394, 3.945878, 3.055467], [3.044635, 0.470781, 4.993146], [3.089207, 6.074665, 3.028026], [4.326812, 2.506374, 4.994798], [3.082232, 1.821225, 3.02571], [5.587019, 4.677367, 5.035519], [4.352835, 3.927032, 3.025598], [6.809912, 6.750594, 5.035316], [5.545234, 6.076394, 3.055447], [1.363129, -1.680001, 15.124413], [6.216456, 0.231172, 17.096506], [4.872273, 3.82293, 15.186898], [3.470014, 3.586415, 17.139299], [7.149896, 2.883964, 15.12503], [5.713567, 2.70812, 17.137234], [3.257736, -0.103198, 15.156443], [1.868117, -0.352344, 17.094295], [6.830234, 5.357874, 15.156752], [4.138036, -1.164093, 17.093435], [2.915251, 2.304773, 15.157993], [7.623619, 4.148418, 17.095282], [5.231611, 1.372142, 15.154671], [3.838182, 1.203116, 17.133596], [2.567533, 4.739202, 11.107073], [6.126541, 0.292107, 13.090688], [4.855088, 3.805385, 11.08061], [3.424756, 3.594106, 13.083151], [7.161895, 2.90823, 11.10762], [5.762472, 2.680539, 13.08359], [3.2729, -0.130157, 11.074994], [1.83769, -0.349043, 13.071114], [6.827266, 5.356966, 11.098928], [5.395115, 5.147079, 13.091797], [2.930371, 2.295704, 11.111878], [1.558037, 2.073357, 13.091738], [5.224057, 1.390731, 11.115704], [3.81125, 1.22133, 13.085031], [2.463748, 4.771201, 7.121492], [7.311586, 6.684353, 9.089543], [4.841678, 3.797637, 7.076732], [3.448999, 3.636981, 9.058966], [1.061399, 0.849885, 7.120627], [5.763162, 2.700391, 9.059825], [4.545108, 6.165374, 7.116904], [1.86484, -0.349169, 9.086185], [6.80785, 5.356313, 7.118306], [5.406214, 5.126775, 9.08769], [2.960484, 2.290393, 7.07797], [1.530105, 2.1157, 9.089286], [5.207347, 1.418141, 7.077864], [3.797218, 1.168019, 9.05907]]}, "relaxed_by_dft_angstrom": {"symbols": ["Co", "Co", "Co", "Co", "Co", "Co", "Co", "Co", "Co", "Co", "Co", "Co", "Co", "Co", "Co", "Co", "Co", "Co", "Co", "Co", "Co", "Co", "Co", "Co", "Co", "Co", "Co", "Co", "Co", "Co", "Co", "Co", "Co", "Co", "Co", "Co", "Co", "Co", "Co", "Co", "Co", "Co", "Co", "Co", "Co", "Co", "Co", "Co", "Co", "Co", "Co", "Co", "Co", "Co", "Co", "Co", "Co", "Co", "Co", "Co", "Co", "Co", "Co", "Co", "Co", "As", "Co", "Co", "Co", "Co", "Co", "Co", "Co", "Co", "Co", "Co", "Co", "Co", "Co", "Co", "Co", "Co", "Co", "Co"], "cell": [[6.178, 2.140122, 0.0], [1.2356, 6.420366, 0.0], [1.2356, -3.56687, 24.167073]], "positions": [[3.11387, 3.23771, 21.19216], [8.108799, 4.7304, 19.219305], [3.107788, -1.064603, 21.16496], [1.850845, -1.74162, 19.174446], [4.303022, 1.083292, 21.194517], [3.072348, 0.33617, 19.181134], [5.572753, 3.185872, 21.199716], [4.333986, 2.503169, 19.218878], [5.567652, -1.062196, 21.193453], [5.617402, 4.532297, 19.242843], [6.793555, 1.064598, 21.163165], [5.45596, 0.373716, 19.224782], [8.030298, 3.230037, 21.162798], [6.841404, 2.491787, 19.176235], [0.615885, 0.369821, 1.013282], [8.038927, 4.641505, 23.206351], [1.849827, 2.505725, 1.004577], [1.853703, -1.771882, 23.211802], [3.09008, 4.640943, 1.012733], [3.090023, 0.360354, 23.212701], [4.331488, 6.787441, 1.011949], [4.326373, 2.505117, 23.225693], [4.326993, 2.505801, 0.992123], [4.322936, -1.776554, 23.206134], [5.56502, 4.650091, 1.004382], [5.563705, 0.370532, 23.205869], [6.800967, 6.782348, 1.005475], [6.804432, 2.505293, 23.213505], [0.54963, 0.279014, 4.994894], [5.543197, 1.77309, 3.022719], [1.821229, 2.5162, 5.04154], [0.624698, 1.781084, 3.055915], [3.205193, 4.635064, 4.988195], [1.863381, 3.944748, 3.05341], [3.043772, 0.474498, 4.984942], [3.089432, 6.073646, 3.027278], [4.3266, 2.507339, 4.99761], [3.082994, 1.821899, 3.019777], [5.587979, 4.6786, 5.038456], [4.354178, 3.927206, 3.020347], [6.809536, 6.751347, 5.039313], [5.547329, 6.076352, 3.051357], [1.349724, -1.672567, 15.110787], [6.206101, 0.24253, 17.094494], [4.868695, 3.834152, 15.184034], [3.461191, 3.590537, 17.129082], [7.147278, 2.894065, 15.109966], [5.706456, 2.718753, 17.133846], [3.252861, -0.099705, 15.160336], [1.856816, -0.342497, 17.097749], [6.81545, 5.364951, 15.163767], [4.120781, -1.152818, 17.12925], [2.911241, 2.310606, 15.132005], [7.608576, 4.163601, 17.090697], [5.220415, 1.381772, 15.141803], [3.824999, 1.213409, 17.136418], [2.558424, 4.733819, 11.096488], [6.131593, 0.286469, 13.09497], [4.859693, 3.809627, 11.062097], [3.445499, 3.599725, 13.088161], [7.167307, 2.900554, 11.098676], [5.750062, 2.672619, 13.088045], [3.277341, -0.147823, 11.055322], [1.835137, -0.338617, 13.081534], [6.817126, 5.353126, 11.074492], [5.395268, 5.153797, 13.128477], [2.931174, 2.291462, 11.111093], [1.540989, 2.092754, 13.097988], [5.222286, 1.39323, 11.103211], [3.798127, 1.200842, 13.091254], [2.457452, 4.776015, 7.113242], [7.314657, 6.678876, 9.104834], [4.837502, 3.794026, 7.070214], [3.454414, 3.634211, 9.077246], [1.071379, 0.849776, 7.117229], [5.760579, 2.699481, 9.075256], [4.544329, 6.163887, 7.10471], [1.865851, -0.352669, 9.100408], [6.810696, 5.353796, 7.109237], [5.406157, 5.128743, 9.064417], [2.9642, 2.288977, 7.080751], [1.525004, 2.113932, 9.110741], [5.206855, 1.423882, 7.076591], [3.794163, 1.164448, 9.076662]]}}, {"cell": "Σ7(0001) twist boundary with one As", "site": "in place of one Co, 0.0 Å from site 3, 12 neighbours at 2.42–2.58 Å and the next at 3.48", "energy_from_the_grain_eV": 0.125, "dft_version": "0.2.0", "k_mesh": [5, 5, 2], "energy_eV": -430778.936613361, "stress_GPa": [[-2.1071, -0.0072, 0.0064], [-0.0072, -2.0917, -0.0098], [0.0064, -0.0098, -3.724]], "total_site_moment_bohr_magnetons": 157.37, "start_made_by": "relaxation in the learned potential PET-OMat", "start_angstrom": {"symbols": ["Co", "Co", "Co", "Co", "Co", "Co", "Co", "Co", "Co", "Co", "Co", "Co", "Co", "Co", "Co", "Co", "Co", "Co", "Co", "Co", "Co", "Co", "Co", "Co", "Co", "Co", "Co", "Co", "Co", "Co", "Co", "Co", "Co", "Co", "Co", "Co", "As", "Co", "Co", "Co", "Co", "Co", "Co", "Co", "Co", "Co", "Co", "Co", "Co", "Co", "Co", "Co", "Co", "Co", "Co", "Co", "Co", "Co", "Co", "Co", "Co", "Co", "Co", "Co", "Co", "Co", "Co", "Co", "Co", "Co", "Co", "Co", "Co", "Co", "Co", "Co", "Co", "Co", "Co", "Co", "Co", "Co", "Co", "Co"], "cell": [[6.178, 2.140122, 0.0], [1.2356, 6.420366, 0.0], [1.2356, -3.56687, 24.167073]], "positions": [[3.116135, 3.23837, 21.175665], [8.107921, 4.733813, 19.209015], [3.111384, -1.064337, 21.14619], [1.847897, -1.739601, 19.166434], [4.304523, 1.084633, 21.175665], [3.071692, 0.335169, 19.166434], [5.575521, 3.190676, 21.175665], [4.33206, 2.50456, 19.2078], [5.56766, -1.06231, 21.173188], [5.610318, 4.540307, 19.209015], [6.794043, 1.0659, 21.14619], [5.45594, 0.379681, 19.209015], [8.033153, 3.231872, 21.14619], [6.840991, 2.497744, 19.166434], [0.622643, 0.368298, 0.994439], [8.042997, 4.641338, 23.190635], [1.853184, 2.501564, 0.985337], [1.856502, -1.772152, 23.199646], [3.094424, 4.640485, 0.994439], [3.09558, 0.358897, 23.199646], [4.336712, 6.785138, 0.994439], [4.33206, 2.50456, 23.21248], [4.33206, 2.50456, 0.969086], [4.327096, -1.777597, 23.190635], [5.568903, 4.652827, 0.985337], [5.568485, 0.369692, 23.190635], [6.809692, 6.779655, 0.985337], [6.808498, 2.506568, 23.199646], [0.591756, 0.273779, 4.984078], [5.56312, 1.766959, 2.979351], [1.777759, 2.496447, 5.050527], [0.631085, 1.783863, 3.043689], [3.191726, 4.660996, 4.984078], [1.86429, 3.940013, 3.043689], [3.034698, 0.438783, 4.984078], [3.09646, 6.07143, 3.011577], [4.33206, 2.50456, 5.017983], [3.077749, 1.80723, 2.979351], [5.602185, 4.720705, 5.050527], [4.35531, 3.93949, 2.979351], [6.851837, 6.716892, 5.050527], [5.558406, 6.070047, 3.043689], [1.359356, -1.677774, 15.116305], [6.206799, 0.234842, 17.08299], [4.872333, 3.840313, 15.14628], [3.461718, 3.589225, 17.125958], [7.138805, 2.88992, 15.116305], [5.706578, 2.715965, 17.125958], [3.262418, -0.118833, 15.116305], [1.86086, -0.348936, 17.084266], [6.80326, 5.358056, 15.119338], [4.124722, -1.157375, 17.08299], [2.905128, 2.304572, 15.14628], [7.607058, 4.155968, 17.08299], [5.21872, 1.368793, 15.14628], [3.827883, 1.20849, 17.125958], [2.564153, 4.743434, 11.133965], [6.098271, 0.266299, 13.100263], [4.858339, 3.828205, 11.142252], [3.449676, 3.6209, 13.092246], [7.154934, 2.916173, 11.133965], [5.740032, 2.710557, 13.092246], [3.277091, -0.145928, 11.133965], [1.86086, -0.348936, 13.08088], [6.80326, 5.358056, 11.15039], [5.387345, 5.153275, 13.100263], [2.922611, 2.298508, 11.142252], [1.510563, 2.094106, 13.100263], [5.21523, 1.386966, 11.142252], [3.806473, 1.182222, 13.092246], [2.467245, 4.779513, 7.142988], [7.30621, 6.687018, 9.105826], [4.85185, 3.820821, 7.143993], [3.444825, 3.64271, 9.094525], [1.056634, 0.841937, 7.142988], [5.761345, 2.703852, 9.094525], [4.529899, 6.172473, 7.142988], [1.86086, -0.348936, 9.112953], [6.80326, 5.358056, 7.14057], [5.400868, 5.129141, 9.105826], [2.932249, 2.296581, 7.143993], [1.5247, 2.117885, 9.105826], [5.21208, 1.396277, 7.143993], [3.79001, 1.167117, 9.094525]]}, "relaxed_by_dft_angstrom": {"symbols": ["Co", "Co", "Co", "Co", "Co", "Co", "Co", "Co", "Co", "Co", "Co", "Co", "Co", "Co", "Co", "Co", "Co", "Co", "Co", "Co", "Co", "Co", "Co", "Co", "Co", "Co", "Co", "Co", "Co", "Co", "Co", "Co", "Co", "Co", "Co", "Co", "As", "Co", "Co", "Co", "Co", "Co", "Co", "Co", "Co", "Co", "Co", "Co", "Co", "Co", "Co", "Co", "Co", "Co", "Co", "Co", "Co", "Co", "Co", "Co", "Co", "Co", "Co", "Co", "Co", "Co", "Co", "Co", "Co", "Co", "Co", "Co", "Co", "Co", "Co", "Co", "Co", "Co", "Co", "Co", "Co", "Co", "Co", "Co"], "cell": [[6.178, 2.140122, 0.0], [1.2356, 6.420366, 0.0], [1.2356, -3.56687, 24.167073]], "positions": [[3.115539, 3.236607, 21.191461], [8.10806, 4.739387, 19.207865], [3.111103, -1.062605, 21.158487], [1.846195, -1.737136, 19.166936], [4.306349, 1.084998, 21.191461], [3.070409, 0.332463, 19.166936], [5.574292, 3.192074, 21.191461], [4.33206, 2.50456, 19.206367], [5.56766, -1.06231, 21.195125], [5.615077, 4.5374, 19.207865], [6.795683, 1.065278, 21.158487], [5.451042, 0.377015, 19.207865], [8.031794, 3.230762, 21.158487], [6.843976, 2.497986, 19.166936], [0.623027, 0.36817, 1.020138], [8.045564, 4.640157, 23.178818], [1.850398, 2.502175, 1.004076], [1.856715, -1.771766, 23.186881], [3.094344, 4.640882, 1.020138], [3.095139, 0.358889, 23.186881], [4.336409, 6.784871, 1.020138], [4.33206, 2.50456, 23.205001], [4.33206, 2.50456, 0.97536], [4.324789, -1.779228, 23.178818], [5.570826, 4.654934, 1.004076], [5.568226, 0.372506, 23.178818], [6.810556, 6.776935, 1.004076], [6.808725, 2.50619, 23.186881], [0.571073, 0.248401, 5.008693], [5.568828, 1.773779, 2.949656], [1.754069, 2.484257, 5.052568], [0.630626, 1.78653, 3.025263], [3.224044, 4.655773, 5.008693], [1.862209, 3.938283, 3.025263], [3.023063, 0.469383, 5.008693], [3.09646, 6.07143, 3.013951], [4.33206, 2.50456, 5.013389], [3.080801, 1.798878, 2.949656], [5.603473, 4.747316, 5.052568], [4.346551, 3.941022, 2.949656], [6.874238, 6.702471, 5.052568], [5.560945, 6.06911, 3.025263], [1.358889, -1.67809, 15.113911], [6.207454, 0.234274, 17.083821], [4.870978, 3.839406, 15.145436], [3.462115, 3.589602, 17.1303], [7.138765, 2.890482, 15.113911], [5.706707, 2.715433, 17.1303], [3.262926, -0.119079, 15.113911], [1.86086, -0.348936, 17.088751], [6.80326, 5.358056, 15.119379], [4.124888, -1.156525, 17.083821], [2.90659, 2.303853, 15.145436], [7.606238, 4.155686, 17.083821], [5.218612, 1.37042, 15.145436], [3.827358, 1.208644, 17.1303], [2.564941, 4.743202, 11.130673], [6.098296, 0.267114, 13.102012], [4.859632, 3.825533, 11.134445], [3.449936, 3.621146, 13.092379], [7.15434, 2.915608, 11.130673], [5.740114, 2.710208, 13.092379], [3.276898, -0.145131, 11.130673], [1.86086, -0.348936, 13.081846], [6.80326, 5.358056, 11.15072], [5.386626, 5.152887, 13.102012], [2.924277, 2.300964, 11.134445], [1.511258, 2.093677, 13.102012], [5.21227, 1.387182, 11.134445], [3.806129, 1.182325, 13.092379], [2.46518, 4.784259, 7.142527], [7.306817, 6.687849, 9.110874], [4.857906, 3.822018, 7.121765], [3.447157, 3.640022, 9.083861], [1.061777, 0.841353, 7.142527], [5.757851, 2.703176, 9.083861], [4.526822, 6.168311, 7.142527], [1.86086, -0.348936, 9.105859], [6.80326, 5.358056, 7.154011], [5.399846, 5.129252, 9.110874], [2.928184, 2.301226, 7.121765], [1.525116, 2.116944, 9.110874], [5.210089, 1.390435, 7.121765], [3.791172, 1.17048, 9.083861]]}}], "run_times": ["r²SCAN lattice constants in the DFT code (2 atoms): 114 s on 16 vCPUs (AMD EPYC).", "r²SCAN equation of state in the DFT code (2 atoms): 35 s on 16 vCPUs (AMD EPYC).", "vibrations with the learned potential PET-OMat (96 atoms): 72 s on 16 vCPUs (AMD EPYC).", "search for sites, and vibrations, with the learned potential PET-OMat, 4 runs (80 to 96 atoms): 58 to 140 s each on 16 vCPUs (AMD EPYC, Intel Xeon).", "r²SCAN relaxation, 13 runs (80 to 96 atoms): 153 to 3,039 s each on 60 vCPUs (AMD EPYC).", "search for the boundary's structure with the learned potential PET-OMat, 3 runs (80 to 96 atoms): 78 to 117 s each on 16 vCPUs (Intel Xeon).", "r²SCAN relaxation (84 atoms): 2,105 s on 16 vCPUs (Intel Xeon)."]}